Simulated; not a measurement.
{"series": "Added H atoms in amorphous In–Ga–Zn oxides with In:Ga = 3:1", "what_changes": "Zn's share of the cations, and the rate of cooling where the members' names differ in it", "about": "These values are gathered from the members' own records, and the series may have further members that aren't given here. A pair of members is compared in the methods that have both. The methods disagree on it if two put it in opposite orders, each by more than any stated margin, and it's otherwise too close to tell if one is within that margin. Signs are counted likewise. A percentage is null where the mean size is within the margin. Agreement between methods doesn't show that they're right.", "quantities": [{"quantity": "the share of sites that aren't at charge +1 with the Fermi level at the conduction edge, before any hop, in %", "methods_and_checks": ["Plane-wave PAW DFT, in periodic amorphous cells of about 72 metal atoms that a learned potential quenched and r²SCAN relaxed. r²SCAN found the structures, and the hybrids are single points there. DD-PBE0 has 1/ε∞ of exact exchange, and HISS is a double range-separated hybrid. \"HSE06, relaxed\" is no single point, but has each structure converged again in HSE06. At each charge DFT relaxed starting structures about the site, and for a full shell that stayed there a learned potential proposed more. The lowest form at the site was taken, which needn't be the lowest in the cell. Where hops were searched, it then settled, step by step, into any lower minimum that it reaches with its electrons kept, either over less than 0.2 eV or, if that minimum is no hop away, by a way no higher than its lowest hop. Values are for the settled form unless they say otherwise. H was searched throughout one sphere, of radius 3.5 Å about an O, so its forms lie at different places. At +1 it's a hydroxyl. At −1 it was searched as H⁻ on metal, and separately as a hydroxyl beside two electrons that metals trap within 4.2 Å of the H, and a level takes the lower of those in each method unless it says otherwise. That second search mostly began by drawing two metals together as the O between them made way. It had no learned potential, hops or settling, so how fast its form arises is unknown, and charge 0 wasn't started from it. A formation energy has the Fermi level at the conduction edge, counts O from ½O₂ and H from ½H₂ at rest, and has Kumagai and Oba's correction for a charge's images. A level (q/q′) is the Fermi level at which those charges tie. Levels are counted from the same method's conduction edge in the perfect cell, with its atoms at rest, so a negative one is in the gap and a positive one in the band. A site that traps nothing in r²SCAN counts as a donor in the hybrids too, in which no search was made. From each method's conduction edge, 29 levels lay on average 0.57 eV higher in r²SCAN than in the RPA with G₀W₀'s edge, and 0.40 higher in HSE06 (19 and 14% of G₀W₀'s gap). DD-PBE0's and HISS's differed from the RPA's by 2 and 5% of it (root mean squares), though their gaps are 17% wider. In a larger sample r²SCAN's offset from the RPA was about 60% greater in Ga₂O₃ than in In-rich films, and HSE06's 35% (from seven and eight levels), so both probably understate a fall in levels with Ga. Shallow forms may ionise in a larger cell, and are commonest in films with little Ga. We found no measured thermodynamic level or formation energy of this defect in an amorphous film, so those and their trends with composition are unchecked. r²SCAN and HSE06 make H a shallow donor in crystalline ZnO, In₂O₃ and β-Ga₂O₃, as H or muonium is observed to be, while DD-PBE0 and HISS put its (+1/−1) level 0.3 eV under β-Ga₂O₃'s conduction edge. In dense amorphous InGaZnO₄ each method makes the lowest H⁺ stabler than the lowest H⁻ up to the conduction edge, in all eight cells, and in HSE06 no neutral atom was stable at any of 58 sites, as measured carriers and muons imply. A hydroxyl beside two trapped electrons, which was searched after that check, is stabler than the cell's lowest H⁺ at the edge in one of them in DD-PBE0 and HISS, and in none in r²SCAN or HSE06. With no bar set, H⁻'s filled level there (at the 50 or so sites where it stood out from the valence band) was on average 27% shallower in HSE06 than a measured state that grows with H but may be OH's, and 3 to 6% deeper in HISS and DD-PBE0. Five of hydrogen's harmonic wavenumbers in crystalline ZnO and In₂O₃ were 5.3% from measured ones in r²SCAN (root mean square, with the stretches' anharmonicity taken out), which just misses our bar of 5%. HSE06's gap of amorphous InGaZnO₄ is 21% under measured ones, and DD-PBE0's and HISS's are 8 to 9% over."], "members": [{"member": "In:Ga:Zn = 3:1:0, cooled at 10 K/ps", "note": "Of 32 sites.", "r²SCAN": 0.0, "HSE06": 0.0, "DD-PBE0": 0.0, "HISS": 0.0}, {"member": "In:Ga:Zn = 3:1:1, cooled at 10 K/ps", "note": "Of 32 sites.", "r²SCAN": 0.0, "HSE06": 0.0, "DD-PBE0": 0.0, "HISS": 0.0}, {"member": "In:Ga:Zn = 3:1:2, cooled at 10 K/ps", "note": "Of 28 sites.", "r²SCAN": 0.0, "HSE06": 0.0, "DD-PBE0": 0.0, "HISS": 0.0}], "agreement": {"margin": 13.0, "all methods": {"on_each_member's_sign": {"agree": 0, "disagree": 0, "too_close_to_tell": 3}, "on_each_pair's_order": {"agree": 0, "disagree": 0, "too_close_to_tell": 3}}, "HSE06 against r²SCAN": {"on_each_member's_sign": {"agree": 0, "disagree": 0, "too_close_to_tell": 3}, "on_each_pair's_order": {"agree": 0, "disagree": 0, "too_close_to_tell": 3}, "mean_difference": 0.0, "mean_absolute_difference_as_percent_of_the_mean_size": null, "mean_absolute_difference_in_changes_between_members_as_percent_of_their_mean_size": null}, "DD-PBE0 against r²SCAN": {"on_each_member's_sign": {"agree": 0, "disagree": 0, "too_close_to_tell": 3}, "on_each_pair's_order": {"agree": 0, "disagree": 0, "too_close_to_tell": 3}, "mean_difference": 0.0, "mean_absolute_difference_as_percent_of_the_mean_size": null, "mean_absolute_difference_in_changes_between_members_as_percent_of_their_mean_size": null}, "HISS against r²SCAN": {"on_each_member's_sign": {"agree": 0, "disagree": 0, "too_close_to_tell": 3}, "on_each_pair's_order": {"agree": 0, "disagree": 0, "too_close_to_tell": 3}, "mean_difference": 0.0, "mean_absolute_difference_as_percent_of_the_mean_size": null, "mean_absolute_difference_in_changes_between_members_as_percent_of_their_mean_size": null}}}, {"quantity": "the mean over sites of the level (+1/−1) from the conduction edge, in eV", "methods_and_checks": ["Plane-wave PAW DFT, in periodic amorphous cells of about 72 metal atoms that a learned potential quenched and r²SCAN relaxed. r²SCAN found the structures, and the hybrids are single points there. DD-PBE0 has 1/ε∞ of exact exchange, and HISS is a double range-separated hybrid. \"HSE06, relaxed\" is no single point, but has each structure converged again in HSE06. At each charge DFT relaxed starting structures about the site, and for a full shell that stayed there a learned potential proposed more. The lowest form at the site was taken, which needn't be the lowest in the cell. Where hops were searched, it then settled, step by step, into any lower minimum that it reaches with its electrons kept, either over less than 0.2 eV or, if that minimum is no hop away, by a way no higher than its lowest hop. Values are for the settled form unless they say otherwise. H was searched throughout one sphere, of radius 3.5 Å about an O, so its forms lie at different places. At +1 it's a hydroxyl. At −1 it was searched as H⁻ on metal, and separately as a hydroxyl beside two electrons that metals trap within 4.2 Å of the H, and a level takes the lower of those in each method unless it says otherwise. That second search mostly began by drawing two metals together as the O between them made way. It had no learned potential, hops or settling, so how fast its form arises is unknown, and charge 0 wasn't started from it. A formation energy has the Fermi level at the conduction edge, counts O from ½O₂ and H from ½H₂ at rest, and has Kumagai and Oba's correction for a charge's images. A level (q/q′) is the Fermi level at which those charges tie. Levels are counted from the same method's conduction edge in the perfect cell, with its atoms at rest, so a negative one is in the gap and a positive one in the band. A site that has no such form, as one that traps nothing, has no value. Two sites of a cell that give the same values, as where they lead to one form, count once. The methods share their sites, so they can agree on a difference that is only the sites' scatter, and the margin is only about one standard error of a difference. From each method's conduction edge, 29 levels lay on average 0.57 eV higher in r²SCAN than in the RPA with G₀W₀'s edge, and 0.40 higher in HSE06 (19 and 14% of G₀W₀'s gap). DD-PBE0's and HISS's differed from the RPA's by 2 and 5% of it (root mean squares), though their gaps are 17% wider. In a larger sample r²SCAN's offset from the RPA was about 60% greater in Ga₂O₃ than in In-rich films, and HSE06's 35% (from seven and eight levels), so both probably understate a fall in levels with Ga. Shallow forms may ionise in a larger cell, and are commonest in films with little Ga. We found no measured thermodynamic level or formation energy of this defect in an amorphous film, so those and their trends with composition are unchecked. r²SCAN and HSE06 make H a shallow donor in crystalline ZnO, In₂O₃ and β-Ga₂O₃, as H or muonium is observed to be, while DD-PBE0 and HISS put its (+1/−1) level 0.3 eV under β-Ga₂O₃'s conduction edge. In dense amorphous InGaZnO₄ each method makes the lowest H⁺ stabler than the lowest H⁻ up to the conduction edge, in all eight cells, and in HSE06 no neutral atom was stable at any of 58 sites, as measured carriers and muons imply. A hydroxyl beside two trapped electrons, which was searched after that check, is stabler than the cell's lowest H⁺ at the edge in one of them in DD-PBE0 and HISS, and in none in r²SCAN or HSE06. With no bar set, H⁻'s filled level there (at the 50 or so sites where it stood out from the valence band) was on average 27% shallower in HSE06 than a measured state that grows with H but may be OH's, and 3 to 6% deeper in HISS and DD-PBE0. Five of hydrogen's harmonic wavenumbers in crystalline ZnO and In₂O₃ were 5.3% from measured ones in r²SCAN (root mean square, with the stretches' anharmonicity taken out), which just misses our bar of 5%. HSE06's gap of amorphous InGaZnO₄ is 21% under measured ones, and DD-PBE0's and HISS's are 8 to 9% over."], "members": [{"member": "In:Ga:Zn = 3:1:0, cooled at 10 K/ps", "note": "Over 29 of 32 sites, with a standard error of about 0.04. At 15 of those 29 sites it rests on a form that is shallow in r²SCAN, with a filled level over the conduction edge or within 0.3 eV of it, and half or more of such forms ionised in a larger cell.", "r²SCAN": 1.14, "HSE06": 0.98, "DD-PBE0": 0.66, "HISS": 0.65, "HSE06, relaxed": 0.93}, {"member": "In:Ga:Zn = 3:1:1, cooled at 10 K/ps", "note": "Over 32 of 32 sites, with a standard error of about 0.04. At 18 of those 32 sites it rests on a form that is shallow in r²SCAN, with a filled level over the conduction edge or within 0.3 eV of it, and half or more of such forms ionised in a larger cell.", "r²SCAN": 1.05, "HSE06": 0.9, "DD-PBE0": 0.57, "HISS": 0.62, "HSE06, relaxed": 0.86}, {"member": "In:Ga:Zn = 3:1:2, cooled at 10 K/ps", "note": "Over 24 of 28 sites, with a standard error of about 0.05. At 11 of those 24 sites it rests on a form that is shallow in r²SCAN, with a filled level over the conduction edge or within 0.3 eV of it, and half or more of such forms ionised in a larger cell.", "r²SCAN": 1.07, "HSE06": 0.92, "DD-PBE0": 0.59, "HISS": 0.61, "HSE06, relaxed": 0.88}], "agreement": {"margin": 0.07, "all methods": {"on_each_member's_sign": {"agree": 3, "disagree": 0}, "on_each_pair's_order": {"agree": 0, "disagree": 0, "too_close_to_tell": 3}}, "HSE06 against r²SCAN": {"on_each_member's_sign": {"agree": 3, "disagree": 0}, "on_each_pair's_order": {"agree": 1, "disagree": 0, "too_close_to_tell": 2}, "mean_difference": -0.153, "mean_absolute_difference_as_percent_of_the_mean_size": 14.1, "mean_absolute_difference_in_changes_between_members_as_percent_of_their_mean_size": null}, "DD-PBE0 against r²SCAN": {"on_each_member's_sign": {"agree": 3, "disagree": 0}, "on_each_pair's_order": {"agree": 1, "disagree": 0, "too_close_to_tell": 2}, "mean_difference": -0.48, "mean_absolute_difference_as_percent_of_the_mean_size": 44.2, "mean_absolute_difference_in_changes_between_members_as_percent_of_their_mean_size": null}, "HISS against r²SCAN": {"on_each_member's_sign": {"agree": 3, "disagree": 0}, "on_each_pair's_order": {"agree": 0, "disagree": 0, "too_close_to_tell": 3}, "mean_difference": -0.46, "mean_absolute_difference_as_percent_of_the_mean_size": 42.3, "mean_absolute_difference_in_changes_between_members_as_percent_of_their_mean_size": null}, "HSE06, relaxed against r²SCAN": {"on_each_member's_sign": {"agree": 3, "disagree": 0}, "on_each_pair's_order": {"agree": 0, "disagree": 0, "too_close_to_tell": 3}, "mean_difference": -0.197, "mean_absolute_difference_as_percent_of_the_mean_size": 18.1, "mean_absolute_difference_in_changes_between_members_as_percent_of_their_mean_size": null}}}, {"quantity": "the mean over sites of the level (+1/−1) from the conduction edge once each charge has made the most downhill of its lowest few hops, if any, in eV", "methods_and_checks": ["Plane-wave PAW DFT, in periodic amorphous cells of about 72 metal atoms that a learned potential quenched and r²SCAN relaxed. r²SCAN found the structures, and the hybrids are single points there. DD-PBE0 has 1/ε∞ of exact exchange, and HISS is a double range-separated hybrid. \"HSE06, relaxed\" is no single point, but has each structure converged again in HSE06. At each charge DFT relaxed starting structures about the site, and for a full shell that stayed there a learned potential proposed more. The lowest form at the site was taken, which needn't be the lowest in the cell. Where hops were searched, it then settled, step by step, into any lower minimum that it reaches with its electrons kept, either over less than 0.2 eV or, if that minimum is no hop away, by a way no higher than its lowest hop. Values are for the settled form unless they say otherwise. H was searched throughout one sphere, of radius 3.5 Å about an O, so its forms lie at different places. At +1 it's a hydroxyl. At −1 it was searched as H⁻ on metal, and separately as a hydroxyl beside two electrons that metals trap within 4.2 Å of the H, and a level takes the lower of those in each method unless it says otherwise. That second search mostly began by drawing two metals together as the O between them made way. It had no learned potential, hops or settling, so how fast its form arises is unknown, and charge 0 wasn't started from it. A formation energy has the Fermi level at the conduction edge, counts O from ½O₂ and H from ½H₂ at rest, and has Kumagai and Oba's correction for a charge's images. A level (q/q′) is the Fermi level at which those charges tie. Levels are counted from the same method's conduction edge in the perfect cell, with its atoms at rest, so a negative one is in the gap and a positive one in the band. A site that has no such form, as one that traps nothing, has no value. Two sites of a cell that give the same values, as where they lead to one form, count once. The methods share their sites, so they can agree on a difference that is only the sites' scatter, and the margin is only about one standard error of a difference. From each method's conduction edge, 29 levels lay on average 0.57 eV higher in r²SCAN than in the RPA with G₀W₀'s edge, and 0.40 higher in HSE06 (19 and 14% of G₀W₀'s gap). DD-PBE0's and HISS's differed from the RPA's by 2 and 5% of it (root mean squares), though their gaps are 17% wider. In a larger sample r²SCAN's offset from the RPA was about 60% greater in Ga₂O₃ than in In-rich films, and HSE06's 35% (from seven and eight levels), so both probably understate a fall in levels with Ga. Shallow forms may ionise in a larger cell, and are commonest in films with little Ga. We found no measured thermodynamic level or formation energy of this defect in an amorphous film, so those and their trends with composition are unchecked. r²SCAN and HSE06 make H a shallow donor in crystalline ZnO, In₂O₃ and β-Ga₂O₃, as H or muonium is observed to be, while DD-PBE0 and HISS put its (+1/−1) level 0.3 eV under β-Ga₂O₃'s conduction edge. In dense amorphous InGaZnO₄ each method makes the lowest H⁺ stabler than the lowest H⁻ up to the conduction edge, in all eight cells, and in HSE06 no neutral atom was stable at any of 58 sites, as measured carriers and muons imply. A hydroxyl beside two trapped electrons, which was searched after that check, is stabler than the cell's lowest H⁺ at the edge in one of them in DD-PBE0 and HISS, and in none in r²SCAN or HSE06. With no bar set, H⁻'s filled level there (at the 50 or so sites where it stood out from the valence band) was on average 27% shallower in HSE06 than a measured state that grows with H but may be OH's, and 3 to 6% deeper in HISS and DD-PBE0. Five of hydrogen's harmonic wavenumbers in crystalline ZnO and In₂O₃ were 5.3% from measured ones in r²SCAN (root mean square, with the stretches' anharmonicity taken out), which just misses our bar of 5%. HSE06's gap of amorphous InGaZnO₄ is 21% under measured ones, and DD-PBE0's and HISS's are 8 to 9% over."], "members": [{"member": "In:Ga:Zn = 3:1:0, cooled at 10 K/ps", "note": "Over 29 of 32 sites, with a standard error of about 0.04. At 15 of those 29 sites it rests on a form that is shallow in r²SCAN, with a filled level over the conduction edge or within 0.3 eV of it, and half or more of such forms ionised in a larger cell.", "r²SCAN": 1.14, "HSE06": 0.99, "DD-PBE0": 0.67, "HISS": 0.65, "HSE06, relaxed": 0.94}, {"member": "In:Ga:Zn = 3:1:1, cooled at 10 K/ps", "note": "Over 32 of 32 sites, with a standard error of about 0.04. At 18 of those 32 sites it rests on a form that is shallow in r²SCAN, with a filled level over the conduction edge or within 0.3 eV of it, and half or more of such forms ionised in a larger cell.", "r²SCAN": 1.06, "HSE06": 0.91, "DD-PBE0": 0.58, "HISS": 0.62, "HSE06, relaxed": 0.86}, {"member": "In:Ga:Zn = 3:1:2, cooled at 10 K/ps", "note": "Over 28 of 28 sites, with a standard error of about 0.04. At 14 of those 28 sites it rests on a form that is shallow in r²SCAN, with a filled level over the conduction edge or within 0.3 eV of it, and half or more of such forms ionised in a larger cell.", "r²SCAN": 1.07, "HSE06": 0.92, "DD-PBE0": 0.58, "HISS": 0.61}], "agreement": {"margin": 0.06, "all methods": {"on_each_member's_sign": {"agree": 3, "disagree": 0}, "on_each_pair's_order": {"agree": 0, "disagree": 0, "too_close_to_tell": 3}}, "HSE06 against r²SCAN": {"on_each_member's_sign": {"agree": 3, "disagree": 0}, "on_each_pair's_order": {"agree": 2, "disagree": 0, "too_close_to_tell": 1}, "mean_difference": -0.15, "mean_absolute_difference_as_percent_of_the_mean_size": 13.8, "mean_absolute_difference_in_changes_between_members_as_percent_of_their_mean_size": null}, "DD-PBE0 against r²SCAN": {"on_each_member's_sign": {"agree": 3, "disagree": 0}, "on_each_pair's_order": {"agree": 2, "disagree": 0, "too_close_to_tell": 1}, "mean_difference": -0.48, "mean_absolute_difference_as_percent_of_the_mean_size": 44.0, "mean_absolute_difference_in_changes_between_members_as_percent_of_their_mean_size": null}, "HISS against r²SCAN": {"on_each_member's_sign": {"agree": 3, "disagree": 0}, "on_each_pair's_order": {"agree": 0, "disagree": 0, "too_close_to_tell": 3}, "mean_difference": -0.463, "mean_absolute_difference_as_percent_of_the_mean_size": 42.5, "mean_absolute_difference_in_changes_between_members_as_percent_of_their_mean_size": null}, "HSE06, relaxed against r²SCAN": {"on_each_member's_sign": {"agree": 2, "disagree": 0}, "on_each_pair's_order": {"agree": 1, "disagree": 0}, "mean_difference": -0.2, "mean_absolute_difference_as_percent_of_the_mean_size": 18.2, "mean_absolute_difference_in_changes_between_members_as_percent_of_their_mean_size": 0.0}}}, {"quantity": "the mean over sites of the formation energy at charge +1, in eV", "methods_and_checks": ["Plane-wave PAW DFT, in periodic amorphous cells of about 72 metal atoms that a learned potential quenched and r²SCAN relaxed. r²SCAN found the structures, and the hybrids are single points there. DD-PBE0 has 1/ε∞ of exact exchange, and HISS is a double range-separated hybrid. \"HSE06, relaxed\" is no single point, but has each structure converged again in HSE06. At each charge DFT relaxed starting structures about the site, and for a full shell that stayed there a learned potential proposed more. The lowest form at the site was taken, which needn't be the lowest in the cell. Where hops were searched, it then settled, step by step, into any lower minimum that it reaches with its electrons kept, either over less than 0.2 eV or, if that minimum is no hop away, by a way no higher than its lowest hop. Values are for the settled form unless they say otherwise. H was searched throughout one sphere, of radius 3.5 Å about an O, so its forms lie at different places. At +1 it's a hydroxyl. At −1 it was searched as H⁻ on metal, and separately as a hydroxyl beside two electrons that metals trap within 4.2 Å of the H, and a level takes the lower of those in each method unless it says otherwise. That second search mostly began by drawing two metals together as the O between them made way. It had no learned potential, hops or settling, so how fast its form arises is unknown, and charge 0 wasn't started from it. A formation energy has the Fermi level at the conduction edge, counts O from ½O₂ and H from ½H₂ at rest, and has Kumagai and Oba's correction for a charge's images. A level (q/q′) is the Fermi level at which those charges tie. Levels are counted from the same method's conduction edge in the perfect cell, with its atoms at rest, so a negative one is in the gap and a positive one in the band. A site that has no such form, as one that traps nothing, has no value. Two sites of a cell that give the same values, as where they lead to one form, count once. The methods share their sites, so they can agree on a difference that is only the sites' scatter, and the margin is only about one standard error of a difference. From each method's conduction edge, 29 levels lay on average 0.57 eV higher in r²SCAN than in the RPA with G₀W₀'s edge, and 0.40 higher in HSE06 (19 and 14% of G₀W₀'s gap). DD-PBE0's and HISS's differed from the RPA's by 2 and 5% of it (root mean squares), though their gaps are 17% wider. In a larger sample r²SCAN's offset from the RPA was about 60% greater in Ga₂O₃ than in In-rich films, and HSE06's 35% (from seven and eight levels), so both probably understate a fall in levels with Ga. Shallow forms may ionise in a larger cell, and are commonest in films with little Ga. We found no measured thermodynamic level or formation energy of this defect in an amorphous film, so those and their trends with composition are unchecked. r²SCAN and HSE06 make H a shallow donor in crystalline ZnO, In₂O₃ and β-Ga₂O₃, as H or muonium is observed to be, while DD-PBE0 and HISS put its (+1/−1) level 0.3 eV under β-Ga₂O₃'s conduction edge. In dense amorphous InGaZnO₄ each method makes the lowest H⁺ stabler than the lowest H⁻ up to the conduction edge, in all eight cells, and in HSE06 no neutral atom was stable at any of 58 sites, as measured carriers and muons imply. A hydroxyl beside two trapped electrons, which was searched after that check, is stabler than the cell's lowest H⁺ at the edge in one of them in DD-PBE0 and HISS, and in none in r²SCAN or HSE06. With no bar set, H⁻'s filled level there (at the 50 or so sites where it stood out from the valence band) was on average 27% shallower in HSE06 than a measured state that grows with H but may be OH's, and 3 to 6% deeper in HISS and DD-PBE0. Five of hydrogen's harmonic wavenumbers in crystalline ZnO and In₂O₃ were 5.3% from measured ones in r²SCAN (root mean square, with the stretches' anharmonicity taken out), which just misses our bar of 5%. HSE06's gap of amorphous InGaZnO₄ is 21% under measured ones, and DD-PBE0's and HISS's are 8 to 9% over."], "members": [{"member": "In:Ga:Zn = 3:1:0, cooled at 10 K/ps", "note": "Over 31 of 32 sites, with a standard error of about 0.04.", "r²SCAN": -1.11, "HSE06": -0.98, "DD-PBE0": -0.66, "HISS": -0.63, "HSE06, relaxed": -0.93}, {"member": "In:Ga:Zn = 3:1:1, cooled at 10 K/ps", "note": "Over 32 of 32 sites, with a standard error of about 0.04.", "r²SCAN": -1.1, "HSE06": -0.98, "DD-PBE0": -0.64, "HISS": -0.67, "HSE06, relaxed": -0.94}, {"member": "In:Ga:Zn = 3:1:2, cooled at 10 K/ps", "note": "Over 26 of 28 sites, with a standard error of about 0.04.", "r²SCAN": -1.14, "HSE06": -0.99, "DD-PBE0": -0.66, "HISS": -0.66, "HSE06, relaxed": -0.95}], "agreement": {"margin": 0.06, "all methods": {"on_each_member's_sign": {"agree": 3, "disagree": 0}, "on_each_pair's_order": {"agree": 0, "disagree": 0, "too_close_to_tell": 3}}, "HSE06 against r²SCAN": {"on_each_member's_sign": {"agree": 3, "disagree": 0}, "on_each_pair's_order": {"agree": 0, "disagree": 0, "too_close_to_tell": 3}, "mean_difference": 0.133, "mean_absolute_difference_as_percent_of_the_mean_size": 11.9, "mean_absolute_difference_in_changes_between_members_as_percent_of_their_mean_size": null}, "DD-PBE0 against r²SCAN": {"on_each_member's_sign": {"agree": 3, "disagree": 0}, "on_each_pair's_order": {"agree": 0, "disagree": 0, "too_close_to_tell": 3}, "mean_difference": 0.463, "mean_absolute_difference_as_percent_of_the_mean_size": 41.5, "mean_absolute_difference_in_changes_between_members_as_percent_of_their_mean_size": null}, "HISS against r²SCAN": {"on_each_member's_sign": {"agree": 3, "disagree": 0}, "on_each_pair's_order": {"agree": 0, "disagree": 0, "too_close_to_tell": 3}, "mean_difference": 0.463, "mean_absolute_difference_as_percent_of_the_mean_size": 41.5, "mean_absolute_difference_in_changes_between_members_as_percent_of_their_mean_size": null}, "HSE06, relaxed against r²SCAN": {"on_each_member's_sign": {"agree": 3, "disagree": 0}, "on_each_pair's_order": {"agree": 0, "disagree": 0, "too_close_to_tell": 3}, "mean_difference": 0.177, "mean_absolute_difference_as_percent_of_the_mean_size": 15.8, "mean_absolute_difference_in_changes_between_members_as_percent_of_their_mean_size": null}}}, {"quantity": "the mean over sites of the formation energy at charge −1, in eV", "methods_and_checks": ["Plane-wave PAW DFT, in periodic amorphous cells of about 72 metal atoms that a learned potential quenched and r²SCAN relaxed. r²SCAN found the structures, and the hybrids are single points there. DD-PBE0 has 1/ε∞ of exact exchange, and HISS is a double range-separated hybrid. \"HSE06, relaxed\" is no single point, but has each structure converged again in HSE06. At each charge DFT relaxed starting structures about the site, and for a full shell that stayed there a learned potential proposed more. The lowest form at the site was taken, which needn't be the lowest in the cell. Where hops were searched, it then settled, step by step, into any lower minimum that it reaches with its electrons kept, either over less than 0.2 eV or, if that minimum is no hop away, by a way no higher than its lowest hop. Values are for the settled form unless they say otherwise. H was searched throughout one sphere, of radius 3.5 Å about an O, so its forms lie at different places. At +1 it's a hydroxyl. At −1 it was searched as H⁻ on metal, and separately as a hydroxyl beside two electrons that metals trap within 4.2 Å of the H, and a level takes the lower of those in each method unless it says otherwise. That second search mostly began by drawing two metals together as the O between them made way. It had no learned potential, hops or settling, so how fast its form arises is unknown, and charge 0 wasn't started from it. A formation energy has the Fermi level at the conduction edge, counts O from ½O₂ and H from ½H₂ at rest, and has Kumagai and Oba's correction for a charge's images. A level (q/q′) is the Fermi level at which those charges tie. Levels are counted from the same method's conduction edge in the perfect cell, with its atoms at rest, so a negative one is in the gap and a positive one in the band. A site that has no such form, as one that traps nothing, has no value. Two sites of a cell that give the same values, as where they lead to one form, count once. The methods share their sites, so they can agree on a difference that is only the sites' scatter, and the margin is only about one standard error of a difference. From each method's conduction edge, 29 levels lay on average 0.57 eV higher in r²SCAN than in the RPA with G₀W₀'s edge, and 0.40 higher in HSE06 (19 and 14% of G₀W₀'s gap). DD-PBE0's and HISS's differed from the RPA's by 2 and 5% of it (root mean squares), though their gaps are 17% wider. In a larger sample r²SCAN's offset from the RPA was about 60% greater in Ga₂O₃ than in In-rich films, and HSE06's 35% (from seven and eight levels), so both probably understate a fall in levels with Ga. Shallow forms may ionise in a larger cell, and are commonest in films with little Ga. We found no measured thermodynamic level or formation energy of this defect in an amorphous film, so those and their trends with composition are unchecked. r²SCAN and HSE06 make H a shallow donor in crystalline ZnO, In₂O₃ and β-Ga₂O₃, as H or muonium is observed to be, while DD-PBE0 and HISS put its (+1/−1) level 0.3 eV under β-Ga₂O₃'s conduction edge. In dense amorphous InGaZnO₄ each method makes the lowest H⁺ stabler than the lowest H⁻ up to the conduction edge, in all eight cells, and in HSE06 no neutral atom was stable at any of 58 sites, as measured carriers and muons imply. A hydroxyl beside two trapped electrons, which was searched after that check, is stabler than the cell's lowest H⁺ at the edge in one of them in DD-PBE0 and HISS, and in none in r²SCAN or HSE06. With no bar set, H⁻'s filled level there (at the 50 or so sites where it stood out from the valence band) was on average 27% shallower in HSE06 than a measured state that grows with H but may be OH's, and 3 to 6% deeper in HISS and DD-PBE0. Five of hydrogen's harmonic wavenumbers in crystalline ZnO and In₂O₃ were 5.3% from measured ones in r²SCAN (root mean square, with the stretches' anharmonicity taken out), which just misses our bar of 5%. HSE06's gap of amorphous InGaZnO₄ is 21% under measured ones, and DD-PBE0's and HISS's are 8 to 9% over."], "members": [{"member": "In:Ga:Zn = 3:1:0, cooled at 10 K/ps", "note": "Over 30 of 32 sites, with a standard error of about 0.08. At 15 of those 30 sites it rests on a form that is shallow in r²SCAN, with a filled level over the conduction edge or within 0.3 eV of it, and half or more of such forms ionised in a larger cell.", "r²SCAN": 1.15, "HSE06": 0.96, "DD-PBE0": 0.65, "HISS": 0.64, "HSE06, relaxed": 0.91}, {"member": "In:Ga:Zn = 3:1:1, cooled at 10 K/ps", "note": "Over 32 of 32 sites, with a standard error of about 0.06. At 18 of those 32 sites it rests on a form that is shallow in r²SCAN, with a filled level over the conduction edge or within 0.3 eV of it, and half or more of such forms ionised in a larger cell.", "r²SCAN": 1.0, "HSE06": 0.83, "DD-PBE0": 0.5, "HISS": 0.58, "HSE06, relaxed": 0.78}, {"member": "In:Ga:Zn = 3:1:2, cooled at 10 K/ps", "note": "Over 26 of 28 sites, with a standard error of about 0.09. At 12 of those 26 sites it rests on a form that is shallow in r²SCAN, with a filled level over the conduction edge or within 0.3 eV of it, and half or more of such forms ionised in a larger cell.", "r²SCAN": 1.02, "HSE06": 0.86, "DD-PBE0": 0.53, "HISS": 0.58, "HSE06, relaxed": 0.82}], "agreement": {"margin": 0.12, "all methods": {"on_each_member's_sign": {"agree": 3, "disagree": 0}, "on_each_pair's_order": {"agree": 0, "disagree": 0, "too_close_to_tell": 3}}, "HSE06 against r²SCAN": {"on_each_member's_sign": {"agree": 3, "disagree": 0}, "on_each_pair's_order": {"agree": 1, "disagree": 0, "too_close_to_tell": 2}, "mean_difference": -0.173, "mean_absolute_difference_as_percent_of_the_mean_size": 16.4, "mean_absolute_difference_in_changes_between_members_as_percent_of_their_mean_size": null}, "DD-PBE0 against r²SCAN": {"on_each_member's_sign": {"agree": 3, "disagree": 0}, "on_each_pair's_order": {"agree": 1, "disagree": 0, "too_close_to_tell": 2}, "mean_difference": -0.497, "mean_absolute_difference_as_percent_of_the_mean_size": 47.0, "mean_absolute_difference_in_changes_between_members_as_percent_of_their_mean_size": null}, "HISS against r²SCAN": {"on_each_member's_sign": {"agree": 3, "disagree": 0}, "on_each_pair's_order": {"agree": 0, "disagree": 0, "too_close_to_tell": 3}, "mean_difference": -0.457, "mean_absolute_difference_as_percent_of_the_mean_size": 43.2, "mean_absolute_difference_in_changes_between_members_as_percent_of_their_mean_size": null}, "HSE06, relaxed against r²SCAN": {"on_each_member's_sign": {"agree": 3, "disagree": 0}, "on_each_pair's_order": {"agree": 1, "disagree": 0, "too_close_to_tell": 2}, "mean_difference": -0.22, "mean_absolute_difference_as_percent_of_the_mean_size": 20.8, "mean_absolute_difference_in_changes_between_members_as_percent_of_their_mean_size": null}}}, {"quantity": "the mean over sites of the highest filled Kohn–Sham level with over 8% on H, where that is near or over the valence edge, at charge −1, from the conduction edge, in eV", "methods_and_checks": ["Plane-wave PAW DFT, in periodic amorphous cells of about 72 metal atoms that a learned potential quenched and r²SCAN relaxed. r²SCAN found the structures, and the hybrids are single points there. DD-PBE0 has 1/ε∞ of exact exchange, and HISS is a double range-separated hybrid. \"HSE06, relaxed\" is no single point, but has each structure converged again in HSE06. At each charge DFT relaxed starting structures about the site, and for a full shell that stayed there a learned potential proposed more. The lowest form at the site was taken, which needn't be the lowest in the cell. Where hops were searched, it then settled, step by step, into any lower minimum that it reaches with its electrons kept, either over less than 0.2 eV or, if that minimum is no hop away, by a way no higher than its lowest hop. Values are for the settled form unless they say otherwise. H was searched throughout one sphere, of radius 3.5 Å about an O, so its forms lie at different places. At +1 it's a hydroxyl. At −1 it was searched as H⁻ on metal, and separately as a hydroxyl beside two electrons that metals trap within 4.2 Å of the H, and a level takes the lower of those in each method unless it says otherwise. That second search mostly began by drawing two metals together as the O between them made way. It had no learned potential, hops or settling, so how fast its form arises is unknown, and charge 0 wasn't started from it. A formation energy has the Fermi level at the conduction edge, counts O from ½O₂ and H from ½H₂ at rest, and has Kumagai and Oba's correction for a charge's images. A level (q/q′) is the Fermi level at which those charges tie. Levels are counted from the same method's conduction edge in the perfect cell, with its atoms at rest, so a negative one is in the gap and a positive one in the band. A site that has no such form, as one that traps nothing, has no value. Two sites of a cell that give the same values, as where they lead to one form, count once. The methods share their sites, so they can agree on a difference that is only the sites' scatter, and the margin is only about one standard error of a difference. From each method's conduction edge, 29 levels lay on average 0.57 eV higher in r²SCAN than in the RPA with G₀W₀'s edge, and 0.40 higher in HSE06 (19 and 14% of G₀W₀'s gap). DD-PBE0's and HISS's differed from the RPA's by 2 and 5% of it (root mean squares), though their gaps are 17% wider. In a larger sample r²SCAN's offset from the RPA was about 60% greater in Ga₂O₃ than in In-rich films, and HSE06's 35% (from seven and eight levels), so both probably understate a fall in levels with Ga. Shallow forms may ionise in a larger cell, and are commonest in films with little Ga. We found no measured thermodynamic level or formation energy of this defect in an amorphous film, so those and their trends with composition are unchecked. r²SCAN and HSE06 make H a shallow donor in crystalline ZnO, In₂O₃ and β-Ga₂O₃, as H or muonium is observed to be, while DD-PBE0 and HISS put its (+1/−1) level 0.3 eV under β-Ga₂O₃'s conduction edge. In dense amorphous InGaZnO₄ each method makes the lowest H⁺ stabler than the lowest H⁻ up to the conduction edge, in all eight cells, and in HSE06 no neutral atom was stable at any of 58 sites, as measured carriers and muons imply. A hydroxyl beside two trapped electrons, which was searched after that check, is stabler than the cell's lowest H⁺ at the edge in one of them in DD-PBE0 and HISS, and in none in r²SCAN or HSE06. With no bar set, H⁻'s filled level there (at the 50 or so sites where it stood out from the valence band) was on average 27% shallower in HSE06 than a measured state that grows with H but may be OH's, and 3 to 6% deeper in HISS and DD-PBE0. Five of hydrogen's harmonic wavenumbers in crystalline ZnO and In₂O₃ were 5.3% from measured ones in r²SCAN (root mean square, with the stretches' anharmonicity taken out), which just misses our bar of 5%. HSE06's gap of amorphous InGaZnO₄ is 21% under measured ones, and DD-PBE0's and HISS's are 8 to 9% over."], "members": [{"member": "In:Ga:Zn = 3:1:0, cooled at 10 K/ps", "note": "Over 26 of 32 sites, with a standard error of about 0.05. It leaves out any site whose level is buried in the valence band in one of these methods, and so may be too shallow. At 1 of those 26 sites it rests on a form that is shallow in r²SCAN, with a filled level over the conduction edge or within 0.3 eV of it, and half or more of such forms ionised in a larger cell.", "r²SCAN": -0.89, "HSE06": -1.69, "DD-PBE0": -2.41, "HISS": -2.48, "HSE06, relaxed": -1.76}, {"member": "In:Ga:Zn = 3:1:1, cooled at 10 K/ps", "note": "Over 27 of 32 sites, with a standard error of about 0.04. It leaves out any site whose level is buried in the valence band in one of these methods, and so may be too shallow.", "HSE06": -1.75, "DD-PBE0": -2.52, "HISS": -2.55, "HSE06, relaxed": -1.8}, {"member": "In:Ga:Zn = 3:1:2, cooled at 10 K/ps", "note": "Over 21 of 28 sites, with a standard error of about 0.04. It leaves out any site whose level is buried in the valence band in one of these methods, and so may be too shallow.", "r²SCAN": -0.93, "HSE06": -1.82, "DD-PBE0": -2.59, "HISS": -2.61, "HSE06, relaxed": -1.88}], "agreement": {"margin": 0.07, "all methods": {"on_each_member's_sign": {"agree": 3, "disagree": 0}, "on_each_pair's_order": {"agree": 0, "disagree": 0, "too_close_to_tell": 3}}, "DD-PBE0 against HSE06": {"on_each_member's_sign": {"agree": 3, "disagree": 0}, "on_each_pair's_order": {"agree": 1, "disagree": 0, "too_close_to_tell": 2}, "mean_difference": -0.753, "mean_absolute_difference_as_percent_of_the_mean_size": 43.0, "mean_absolute_difference_in_changes_between_members_as_percent_of_their_mean_size": 38.5}, "HISS against HSE06": {"on_each_member's_sign": {"agree": 3, "disagree": 0}, "on_each_pair's_order": {"agree": 1, "disagree": 0, "too_close_to_tell": 2}, "mean_difference": -0.793, "mean_absolute_difference_as_percent_of_the_mean_size": 45.2, "mean_absolute_difference_in_changes_between_members_as_percent_of_their_mean_size": 7.7}, "HSE06, relaxed against HSE06": {"on_each_member's_sign": {"agree": 3, "disagree": 0}, "on_each_pair's_order": {"agree": 1, "disagree": 0, "too_close_to_tell": 2}, "mean_difference": -0.06, "mean_absolute_difference_as_percent_of_the_mean_size": 3.4, "mean_absolute_difference_in_changes_between_members_as_percent_of_their_mean_size": 15.4}, "r²SCAN against HSE06": {"on_each_member's_sign": {"agree": 2, "disagree": 0}, "on_each_pair's_order": {"agree": 0, "disagree": 0, "too_close_to_tell": 1}, "mean_difference": 0.845, "mean_absolute_difference_as_percent_of_the_mean_size": 48.1, "mean_absolute_difference_in_changes_between_members_as_percent_of_their_mean_size": 69.2}}}, {"quantity": "the mean over sites of the trapped electrons' Kohn–Sham level, where it's the highest filled one, at charge −1, from the conduction edge, in eV", "methods_and_checks": ["Plane-wave PAW DFT, in periodic amorphous cells of about 72 metal atoms that a learned potential quenched and r²SCAN relaxed. r²SCAN found the structures, and the hybrids are single points there. DD-PBE0 has 1/ε∞ of exact exchange, and HISS is a double range-separated hybrid. \"HSE06, relaxed\" is no single point, but has each structure converged again in HSE06. At each charge DFT relaxed starting structures about the site, and for a full shell that stayed there a learned potential proposed more. The lowest form at the site was taken, which needn't be the lowest in the cell. Where hops were searched, it then settled, step by step, into any lower minimum that it reaches with its electrons kept, either over less than 0.2 eV or, if that minimum is no hop away, by a way no higher than its lowest hop. Values are for the settled form unless they say otherwise. H was searched throughout one sphere, of radius 3.5 Å about an O, so its forms lie at different places. At +1 it's a hydroxyl. At −1 it was searched as H⁻ on metal, and separately as a hydroxyl beside two electrons that metals trap within 4.2 Å of the H, and a level takes the lower of those in each method unless it says otherwise. That second search mostly began by drawing two metals together as the O between them made way. It had no learned potential, hops or settling, so how fast its form arises is unknown, and charge 0 wasn't started from it. A formation energy has the Fermi level at the conduction edge, counts O from ½O₂ and H from ½H₂ at rest, and has Kumagai and Oba's correction for a charge's images. A level (q/q′) is the Fermi level at which those charges tie. Levels are counted from the same method's conduction edge in the perfect cell, with its atoms at rest, so a negative one is in the gap and a positive one in the band. A site that has no such form, as one that traps nothing, has no value. Two sites of a cell that give the same values, as where they lead to one form, count once. The methods share their sites, so they can agree on a difference that is only the sites' scatter, and the margin is only about one standard error of a difference. From each method's conduction edge, 29 levels lay on average 0.57 eV higher in r²SCAN than in the RPA with G₀W₀'s edge, and 0.40 higher in HSE06 (19 and 14% of G₀W₀'s gap). DD-PBE0's and HISS's differed from the RPA's by 2 and 5% of it (root mean squares), though their gaps are 17% wider. In a larger sample r²SCAN's offset from the RPA was about 60% greater in Ga₂O₃ than in In-rich films, and HSE06's 35% (from seven and eight levels), so both probably understate a fall in levels with Ga. Shallow forms may ionise in a larger cell, and are commonest in films with little Ga. We found no measured thermodynamic level or formation energy of this defect in an amorphous film, so those and their trends with composition are unchecked. r²SCAN and HSE06 make H a shallow donor in crystalline ZnO, In₂O₃ and β-Ga₂O₃, as H or muonium is observed to be, while DD-PBE0 and HISS put its (+1/−1) level 0.3 eV under β-Ga₂O₃'s conduction edge. In dense amorphous InGaZnO₄ each method makes the lowest H⁺ stabler than the lowest H⁻ up to the conduction edge, in all eight cells, and in HSE06 no neutral atom was stable at any of 58 sites, as measured carriers and muons imply. A hydroxyl beside two trapped electrons, which was searched after that check, is stabler than the cell's lowest H⁺ at the edge in one of them in DD-PBE0 and HISS, and in none in r²SCAN or HSE06. With no bar set, H⁻'s filled level there (at the 50 or so sites where it stood out from the valence band) was on average 27% shallower in HSE06 than a measured state that grows with H but may be OH's, and 3 to 6% deeper in HISS and DD-PBE0. Five of hydrogen's harmonic wavenumbers in crystalline ZnO and In₂O₃ were 5.3% from measured ones in r²SCAN (root mean square, with the stretches' anharmonicity taken out), which just misses our bar of 5%. HSE06's gap of amorphous InGaZnO₄ is 21% under measured ones, and DD-PBE0's and HISS's are 8 to 9% over."], "members": [{"member": "In:Ga:Zn = 3:1:0, cooled at 10 K/ps", "note": "Over 29 of 32 sites, with a standard error of about 0.07. It leaves out any site whose level is buried in the valence band in one of these methods, and so may be too shallow. At 18 of those 29 sites it rests on a form that is shallow in r²SCAN, with a filled level over the conduction edge or within 0.3 eV of it, and half or more of such forms ionised in a larger cell.", "r²SCAN": -0.16, "HSE06": -0.64, "DD-PBE0": -1.32, "HISS": -1.11, "HSE06, relaxed": -0.83}, {"member": "In:Ga:Zn = 3:1:1, cooled at 10 K/ps", "note": "Over 31 of 32 sites, with a standard error of about 0.07. It leaves out any site whose level is buried in the valence band in one of these methods, and so may be too shallow. At 20 of those 31 sites it rests on a form that is shallow in r²SCAN, with a filled level over the conduction edge or within 0.3 eV of it, and half or more of such forms ionised in a larger cell.", "r²SCAN": -0.14, "HSE06": -0.64, "DD-PBE0": -1.35, "HISS": -1.09, "HSE06, relaxed": -0.8}, {"member": "In:Ga:Zn = 3:1:2, cooled at 10 K/ps", "note": "Over 25 of 28 sites, with a standard error of about 0.07. It leaves out any site whose level is buried in the valence band in one of these methods, and so may be too shallow. At 16 of those 25 sites it rests on a form that is shallow in r²SCAN, with a filled level over the conduction edge or within 0.3 eV of it, and half or more of such forms ionised in a larger cell.", "r²SCAN": -0.13, "HSE06": -0.63, "DD-PBE0": -1.34, "HISS": -1.08, "HSE06, relaxed": -0.8}], "agreement": {"margin": 0.1, "all methods": {"on_each_member's_sign": {"agree": 3, "disagree": 0}, "on_each_pair's_order": {"agree": 0, "disagree": 0, "too_close_to_tell": 3}}, "HSE06 against r²SCAN": {"on_each_member's_sign": {"agree": 3, "disagree": 0}, "on_each_pair's_order": {"agree": 0, "disagree": 0, "too_close_to_tell": 3}, "mean_difference": -0.493, "mean_absolute_difference_as_percent_of_the_mean_size": 344.2, "mean_absolute_difference_in_changes_between_members_as_percent_of_their_mean_size": null}, "DD-PBE0 against r²SCAN": {"on_each_member's_sign": {"agree": 3, "disagree": 0}, "on_each_pair's_order": {"agree": 0, "disagree": 0, "too_close_to_tell": 3}, "mean_difference": -1.19, "mean_absolute_difference_as_percent_of_the_mean_size": 832.6, "mean_absolute_difference_in_changes_between_members_as_percent_of_their_mean_size": null}, "HISS against r²SCAN": {"on_each_member's_sign": {"agree": 3, "disagree": 0}, "on_each_pair's_order": {"agree": 0, "disagree": 0, "too_close_to_tell": 3}, "mean_difference": -0.95, "mean_absolute_difference_as_percent_of_the_mean_size": 662.8, "mean_absolute_difference_in_changes_between_members_as_percent_of_their_mean_size": null}, "HSE06, relaxed against r²SCAN": {"on_each_member's_sign": {"agree": 3, "disagree": 0}, "on_each_pair's_order": {"agree": 0, "disagree": 0, "too_close_to_tell": 3}, "mean_difference": -0.667, "mean_absolute_difference_as_percent_of_the_mean_size": 465.1, "mean_absolute_difference_in_changes_between_members_as_percent_of_their_mean_size": null}}}, {"quantity": "the mean over sites of the level (+1/−1) from the conduction edge with H⁻ alone at −1, in eV", "methods_and_checks": ["Plane-wave PAW DFT, in periodic amorphous cells of about 72 metal atoms that a learned potential quenched and r²SCAN relaxed. r²SCAN found the structures, and the hybrids are single points there. DD-PBE0 has 1/ε∞ of exact exchange, and HISS is a double range-separated hybrid. \"HSE06, relaxed\" is no single point, but has each structure converged again in HSE06. At each charge DFT relaxed starting structures about the site, and for a full shell that stayed there a learned potential proposed more. The lowest form at the site was taken, which needn't be the lowest in the cell. Where hops were searched, it then settled, step by step, into any lower minimum that it reaches with its electrons kept, either over less than 0.2 eV or, if that minimum is no hop away, by a way no higher than its lowest hop. Values are for the settled form unless they say otherwise. H was searched throughout one sphere, of radius 3.5 Å about an O, so its forms lie at different places. At +1 it's a hydroxyl. At −1 it was searched as H⁻ on metal, and separately as a hydroxyl beside two electrons that metals trap within 4.2 Å of the H, and a level takes the lower of those in each method unless it says otherwise. That second search mostly began by drawing two metals together as the O between them made way. It had no learned potential, hops or settling, so how fast its form arises is unknown, and charge 0 wasn't started from it. A formation energy has the Fermi level at the conduction edge, counts O from ½O₂ and H from ½H₂ at rest, and has Kumagai and Oba's correction for a charge's images. A level (q/q′) is the Fermi level at which those charges tie. Levels are counted from the same method's conduction edge in the perfect cell, with its atoms at rest, so a negative one is in the gap and a positive one in the band. A site that has no such form, as one that traps nothing, has no value. Two sites of a cell that give the same values, as where they lead to one form, count once. The methods share their sites, so they can agree on a difference that is only the sites' scatter, and the margin is only about one standard error of a difference. From each method's conduction edge, 29 levels lay on average 0.57 eV higher in r²SCAN than in the RPA with G₀W₀'s edge, and 0.40 higher in HSE06 (19 and 14% of G₀W₀'s gap). DD-PBE0's and HISS's differed from the RPA's by 2 and 5% of it (root mean squares), though their gaps are 17% wider. In a larger sample r²SCAN's offset from the RPA was about 60% greater in Ga₂O₃ than in In-rich films, and HSE06's 35% (from seven and eight levels), so both probably understate a fall in levels with Ga. Shallow forms may ionise in a larger cell, and are commonest in films with little Ga. We found no measured thermodynamic level or formation energy of this defect in an amorphous film, so those and their trends with composition are unchecked. r²SCAN and HSE06 make H a shallow donor in crystalline ZnO, In₂O₃ and β-Ga₂O₃, as H or muonium is observed to be, while DD-PBE0 and HISS put its (+1/−1) level 0.3 eV under β-Ga₂O₃'s conduction edge. In dense amorphous InGaZnO₄ each method makes the lowest H⁺ stabler than the lowest H⁻ up to the conduction edge, in all eight cells, and in HSE06 no neutral atom was stable at any of 58 sites, as measured carriers and muons imply. A hydroxyl beside two trapped electrons, which was searched after that check, is stabler than the cell's lowest H⁺ at the edge in one of them in DD-PBE0 and HISS, and in none in r²SCAN or HSE06. With no bar set, H⁻'s filled level there (at the 50 or so sites where it stood out from the valence band) was on average 27% shallower in HSE06 than a measured state that grows with H but may be OH's, and 3 to 6% deeper in HISS and DD-PBE0. Five of hydrogen's harmonic wavenumbers in crystalline ZnO and In₂O₃ were 5.3% from measured ones in r²SCAN (root mean square, with the stretches' anharmonicity taken out), which just misses our bar of 5%. HSE06's gap of amorphous InGaZnO₄ is 21% under measured ones, and DD-PBE0's and HISS's are 8 to 9% over."], "members": [{"member": "In:Ga:Zn = 3:1:0, cooled at 10 K/ps", "note": "Over 30 of 32 sites, with a standard error of about 0.04. At 1 of those 30 sites it rests on a form that is shallow in r²SCAN, with a filled level over the conduction edge or within 0.3 eV of it, and half or more of such forms ionised in a larger cell.", "r²SCAN": 1.4, "HSE06": 1.26, "DD-PBE0": 0.94, "HISS": 0.88, "HSE06, relaxed": 1.22}, {"member": "In:Ga:Zn = 3:1:1, cooled at 10 K/ps", "note": "Over 30 of 32 sites, with a standard error of about 0.03.", "r²SCAN": 1.28, "HSE06": 1.15, "DD-PBE0": 0.81, "HISS": 0.8, "HSE06, relaxed": 1.11}, {"member": "In:Ga:Zn = 3:1:2, cooled at 10 K/ps", "note": "Over 24 of 28 sites, with a standard error of about 0.04.", "r²SCAN": 1.28, "HSE06": 1.12, "DD-PBE0": 0.78, "HISS": 0.75, "HSE06, relaxed": 1.09}], "agreement": {"margin": 0.06, "all methods": {"on_each_member's_sign": {"agree": 3, "disagree": 0}, "on_each_pair's_order": {"agree": 2, "disagree": 0, "too_close_to_tell": 1}}, "HSE06 against r²SCAN": {"on_each_member's_sign": {"agree": 3, "disagree": 0}, "on_each_pair's_order": {"agree": 2, "disagree": 0, "too_close_to_tell": 1}, "mean_difference": -0.143, "mean_absolute_difference_as_percent_of_the_mean_size": 10.9, "mean_absolute_difference_in_changes_between_members_as_percent_of_their_mean_size": 25.0}, "DD-PBE0 against r²SCAN": {"on_each_member's_sign": {"agree": 3, "disagree": 0}, "on_each_pair's_order": {"agree": 2, "disagree": 0, "too_close_to_tell": 1}, "mean_difference": -0.477, "mean_absolute_difference_as_percent_of_the_mean_size": 36.1, "mean_absolute_difference_in_changes_between_members_as_percent_of_their_mean_size": 33.3}, "HISS against r²SCAN": {"on_each_member's_sign": {"agree": 3, "disagree": 0}, "on_each_pair's_order": {"agree": 2, "disagree": 0, "too_close_to_tell": 1}, "mean_difference": -0.51, "mean_absolute_difference_as_percent_of_the_mean_size": 38.6, "mean_absolute_difference_in_changes_between_members_as_percent_of_their_mean_size": 41.7}, "HSE06, relaxed against r²SCAN": {"on_each_member's_sign": {"agree": 3, "disagree": 0}, "on_each_pair's_order": {"agree": 2, "disagree": 0, "too_close_to_tell": 1}, "mean_difference": -0.18, "mean_absolute_difference_as_percent_of_the_mean_size": 13.6, "mean_absolute_difference_in_changes_between_members_as_percent_of_their_mean_size": 16.7}}}, {"quantity": "the mean over sites of the formation energy at charge −1 with H⁻ alone, in eV", "methods_and_checks": ["Plane-wave PAW DFT, in periodic amorphous cells of about 72 metal atoms that a learned potential quenched and r²SCAN relaxed. r²SCAN found the structures, and the hybrids are single points there. DD-PBE0 has 1/ε∞ of exact exchange, and HISS is a double range-separated hybrid. \"HSE06, relaxed\" is no single point, but has each structure converged again in HSE06. At each charge DFT relaxed starting structures about the site, and for a full shell that stayed there a learned potential proposed more. The lowest form at the site was taken, which needn't be the lowest in the cell. Where hops were searched, it then settled, step by step, into any lower minimum that it reaches with its electrons kept, either over less than 0.2 eV or, if that minimum is no hop away, by a way no higher than its lowest hop. Values are for the settled form unless they say otherwise. H was searched throughout one sphere, of radius 3.5 Å about an O, so its forms lie at different places. At +1 it's a hydroxyl. At −1 it was searched as H⁻ on metal, and separately as a hydroxyl beside two electrons that metals trap within 4.2 Å of the H, and a level takes the lower of those in each method unless it says otherwise. That second search mostly began by drawing two metals together as the O between them made way. It had no learned potential, hops or settling, so how fast its form arises is unknown, and charge 0 wasn't started from it. A formation energy has the Fermi level at the conduction edge, counts O from ½O₂ and H from ½H₂ at rest, and has Kumagai and Oba's correction for a charge's images. A level (q/q′) is the Fermi level at which those charges tie. Levels are counted from the same method's conduction edge in the perfect cell, with its atoms at rest, so a negative one is in the gap and a positive one in the band. A site that has no such form, as one that traps nothing, has no value. Two sites of a cell that give the same values, as where they lead to one form, count once. The methods share their sites, so they can agree on a difference that is only the sites' scatter, and the margin is only about one standard error of a difference. From each method's conduction edge, 29 levels lay on average 0.57 eV higher in r²SCAN than in the RPA with G₀W₀'s edge, and 0.40 higher in HSE06 (19 and 14% of G₀W₀'s gap). DD-PBE0's and HISS's differed from the RPA's by 2 and 5% of it (root mean squares), though their gaps are 17% wider. In a larger sample r²SCAN's offset from the RPA was about 60% greater in Ga₂O₃ than in In-rich films, and HSE06's 35% (from seven and eight levels), so both probably understate a fall in levels with Ga. Shallow forms may ionise in a larger cell, and are commonest in films with little Ga. We found no measured thermodynamic level or formation energy of this defect in an amorphous film, so those and their trends with composition are unchecked. r²SCAN and HSE06 make H a shallow donor in crystalline ZnO, In₂O₃ and β-Ga₂O₃, as H or muonium is observed to be, while DD-PBE0 and HISS put its (+1/−1) level 0.3 eV under β-Ga₂O₃'s conduction edge. In dense amorphous InGaZnO₄ each method makes the lowest H⁺ stabler than the lowest H⁻ up to the conduction edge, in all eight cells, and in HSE06 no neutral atom was stable at any of 58 sites, as measured carriers and muons imply. A hydroxyl beside two trapped electrons, which was searched after that check, is stabler than the cell's lowest H⁺ at the edge in one of them in DD-PBE0 and HISS, and in none in r²SCAN or HSE06. With no bar set, H⁻'s filled level there (at the 50 or so sites where it stood out from the valence band) was on average 27% shallower in HSE06 than a measured state that grows with H but may be OH's, and 3 to 6% deeper in HISS and DD-PBE0. Five of hydrogen's harmonic wavenumbers in crystalline ZnO and In₂O₃ were 5.3% from measured ones in r²SCAN (root mean square, with the stretches' anharmonicity taken out), which just misses our bar of 5%. HSE06's gap of amorphous InGaZnO₄ is 21% under measured ones, and DD-PBE0's and HISS's are 8 to 9% over."], "members": [{"member": "In:Ga:Zn = 3:1:0, cooled at 10 K/ps", "note": "Over 30 of 32 sites, with a standard error of about 0.06. At 1 of those 30 sites it rests on a form that is shallow in r²SCAN, with a filled level over the conduction edge or within 0.3 eV of it, and half or more of such forms ionised in a larger cell.", "r²SCAN": 1.67, "HSE06": 1.54, "DD-PBE0": 1.21, "HISS": 1.12, "HSE06, relaxed": 1.5}, {"member": "In:Ga:Zn = 3:1:1, cooled at 10 K/ps", "note": "Over 30 of 32 sites, with a standard error of about 0.05.", "r²SCAN": 1.47, "HSE06": 1.34, "DD-PBE0": 0.99, "HISS": 0.94, "HSE06, relaxed": 1.3}, {"member": "In:Ga:Zn = 3:1:2, cooled at 10 K/ps", "note": "Over 26 of 28 sites, with a standard error of about 0.07.", "r²SCAN": 1.4, "HSE06": 1.25, "DD-PBE0": 0.9, "HISS": 0.83, "HSE06, relaxed": 1.22}], "agreement": {"margin": 0.09, "all methods": {"on_each_member's_sign": {"agree": 3, "disagree": 0}, "on_each_pair's_order": {"agree": 2, "disagree": 0, "too_close_to_tell": 1}}, "HSE06 against r²SCAN": {"on_each_member's_sign": {"agree": 3, "disagree": 0}, "on_each_pair's_order": {"agree": 2, "disagree": 0, "too_close_to_tell": 1}, "mean_difference": -0.137, "mean_absolute_difference_as_percent_of_the_mean_size": 9.0, "mean_absolute_difference_in_changes_between_members_as_percent_of_their_mean_size": 7.4}, "DD-PBE0 against r²SCAN": {"on_each_member's_sign": {"agree": 3, "disagree": 0}, "on_each_pair's_order": {"agree": 2, "disagree": 0, "too_close_to_tell": 1}, "mean_difference": -0.48, "mean_absolute_difference_as_percent_of_the_mean_size": 31.7, "mean_absolute_difference_in_changes_between_members_as_percent_of_their_mean_size": 14.8}, "HISS against r²SCAN": {"on_each_member's_sign": {"agree": 3, "disagree": 0}, "on_each_pair's_order": {"agree": 2, "disagree": 0, "too_close_to_tell": 1}, "mean_difference": -0.55, "mean_absolute_difference_as_percent_of_the_mean_size": 36.3, "mean_absolute_difference_in_changes_between_members_as_percent_of_their_mean_size": 14.8}, "HSE06, relaxed against r²SCAN": {"on_each_member's_sign": {"agree": 3, "disagree": 0}, "on_each_pair's_order": {"agree": 2, "disagree": 0, "too_close_to_tell": 1}, "mean_difference": -0.173, "mean_absolute_difference_as_percent_of_the_mean_size": 11.5, "mean_absolute_difference_in_changes_between_members_as_percent_of_their_mean_size": 3.7}}}, {"quantity": "the mean over sites of the energy at charge −1 of the hydroxyl beside trapped electrons, over H⁻'s, in eV", "methods_and_checks": ["Plane-wave PAW DFT, in periodic amorphous cells of about 72 metal atoms that a learned potential quenched and r²SCAN relaxed. r²SCAN found the structures, and the hybrids are single points there. DD-PBE0 has 1/ε∞ of exact exchange, and HISS is a double range-separated hybrid. \"HSE06, relaxed\" is no single point, but has each structure converged again in HSE06. At each charge DFT relaxed starting structures about the site, and for a full shell that stayed there a learned potential proposed more. The lowest form at the site was taken, which needn't be the lowest in the cell. Where hops were searched, it then settled, step by step, into any lower minimum that it reaches with its electrons kept, either over less than 0.2 eV or, if that minimum is no hop away, by a way no higher than its lowest hop. Values are for the settled form unless they say otherwise. H was searched throughout one sphere, of radius 3.5 Å about an O, so its forms lie at different places. At +1 it's a hydroxyl. At −1 it was searched as H⁻ on metal, and separately as a hydroxyl beside two electrons that metals trap within 4.2 Å of the H, and a level takes the lower of those in each method unless it says otherwise. That second search mostly began by drawing two metals together as the O between them made way. It had no learned potential, hops or settling, so how fast its form arises is unknown, and charge 0 wasn't started from it. A formation energy has the Fermi level at the conduction edge, counts O from ½O₂ and H from ½H₂ at rest, and has Kumagai and Oba's correction for a charge's images. A level (q/q′) is the Fermi level at which those charges tie. Levels are counted from the same method's conduction edge in the perfect cell, with its atoms at rest, so a negative one is in the gap and a positive one in the band. A site that has no such form, as one that traps nothing, has no value. Two sites of a cell that give the same values, as where they lead to one form, count once. The methods share their sites, so they can agree on a difference that is only the sites' scatter, and the margin is only about one standard error of a difference. From each method's conduction edge, 29 levels lay on average 0.57 eV higher in r²SCAN than in the RPA with G₀W₀'s edge, and 0.40 higher in HSE06 (19 and 14% of G₀W₀'s gap). DD-PBE0's and HISS's differed from the RPA's by 2 and 5% of it (root mean squares), though their gaps are 17% wider. In a larger sample r²SCAN's offset from the RPA was about 60% greater in Ga₂O₃ than in In-rich films, and HSE06's 35% (from seven and eight levels), so both probably understate a fall in levels with Ga. Shallow forms may ionise in a larger cell, and are commonest in films with little Ga. We found no measured thermodynamic level or formation energy of this defect in an amorphous film, so those and their trends with composition are unchecked. r²SCAN and HSE06 make H a shallow donor in crystalline ZnO, In₂O₃ and β-Ga₂O₃, as H or muonium is observed to be, while DD-PBE0 and HISS put its (+1/−1) level 0.3 eV under β-Ga₂O₃'s conduction edge. In dense amorphous InGaZnO₄ each method makes the lowest H⁺ stabler than the lowest H⁻ up to the conduction edge, in all eight cells, and in HSE06 no neutral atom was stable at any of 58 sites, as measured carriers and muons imply. A hydroxyl beside two trapped electrons, which was searched after that check, is stabler than the cell's lowest H⁺ at the edge in one of them in DD-PBE0 and HISS, and in none in r²SCAN or HSE06. With no bar set, H⁻'s filled level there (at the 50 or so sites where it stood out from the valence band) was on average 27% shallower in HSE06 than a measured state that grows with H but may be OH's, and 3 to 6% deeper in HISS and DD-PBE0. Five of hydrogen's harmonic wavenumbers in crystalline ZnO and In₂O₃ were 5.3% from measured ones in r²SCAN (root mean square, with the stretches' anharmonicity taken out), which just misses our bar of 5%. HSE06's gap of amorphous InGaZnO₄ is 21% under measured ones, and DD-PBE0's and HISS's are 8 to 9% over."], "members": [{"member": "In:Ga:Zn = 3:1:0, cooled at 10 K/ps", "note": "Over 28 of 32 sites, with a standard error of about 0.12. At 17 of those 28 sites it rests on a form that is shallow in r²SCAN, with a filled level over the conduction edge or within 0.3 eV of it, and half or more of such forms ionised in a larger cell.", "r²SCAN": -0.5, "HSE06": -0.58, "DD-PBE0": -0.56, "HISS": -0.44, "HSE06, relaxed": -0.6}, {"member": "In:Ga:Zn = 3:1:1, cooled at 10 K/ps", "note": "Over 30 of 32 sites, with a standard error of about 0.07. At 19 of those 30 sites it rests on a form that is shallow in r²SCAN, with a filled level over the conduction edge or within 0.3 eV of it, and half or more of such forms ionised in a larger cell.", "r²SCAN": -0.45, "HSE06": -0.47, "DD-PBE0": -0.45, "HISS": -0.28, "HSE06, relaxed": -0.49}, {"member": "In:Ga:Zn = 3:1:2, cooled at 10 K/ps", "note": "Over 23 of 28 sites, with a standard error of about 0.09. At 15 of those 23 sites it rests on a form that is shallow in r²SCAN, with a filled level over the conduction edge or within 0.3 eV of it, and half or more of such forms ionised in a larger cell.", "r²SCAN": -0.27, "HSE06": -0.29, "DD-PBE0": -0.26, "HISS": -0.07, "HSE06, relaxed": -0.3}], "agreement": {"margin": 0.17, "all methods": {"on_each_member's_sign": {"agree": 2, "disagree": 0, "too_close_to_tell": 1}, "on_each_pair's_order": {"agree": 2, "disagree": 0, "too_close_to_tell": 1}}, "HSE06 against r²SCAN": {"on_each_member's_sign": {"agree": 3, "disagree": 0}, "on_each_pair's_order": {"agree": 2, "disagree": 0, "too_close_to_tell": 1}, "mean_difference": -0.04, "mean_absolute_difference_as_percent_of_the_mean_size": 9.8, "mean_absolute_difference_in_changes_between_members_as_percent_of_their_mean_size": null}, "DD-PBE0 against r²SCAN": {"on_each_member's_sign": {"agree": 3, "disagree": 0}, "on_each_pair's_order": {"agree": 2, "disagree": 0, "too_close_to_tell": 1}, "mean_difference": -0.0167, "mean_absolute_difference_as_percent_of_the_mean_size": 5.7, "mean_absolute_difference_in_changes_between_members_as_percent_of_their_mean_size": null}, "HISS against r²SCAN": {"on_each_member's_sign": {"agree": 2, "disagree": 0, "too_close_to_tell": 1}, "on_each_pair's_order": {"agree": 2, "disagree": 0, "too_close_to_tell": 1}, "mean_difference": 0.143, "mean_absolute_difference_as_percent_of_the_mean_size": 35.2, "mean_absolute_difference_in_changes_between_members_as_percent_of_their_mean_size": null}, "HSE06, relaxed against r²SCAN": {"on_each_member's_sign": {"agree": 3, "disagree": 0}, "on_each_pair's_order": {"agree": 2, "disagree": 0, "too_close_to_tell": 1}, "mean_difference": -0.0567, "mean_absolute_difference_as_percent_of_the_mean_size": 13.9, "mean_absolute_difference_in_changes_between_members_as_percent_of_their_mean_size": null}}}, {"quantity": "the mean over sites of the barrier of the lowest hop found at charge +1 (the proton moves to another O), in eV", "methods_and_checks": ["Plane-wave PAW DFT, in periodic amorphous cells of about 72 metal atoms that a learned potential quenched and r²SCAN relaxed. r²SCAN found the structures, and the hybrids are single points there. DD-PBE0 has 1/ε∞ of exact exchange, and HISS is a double range-separated hybrid. \"HSE06, relaxed\" is no single point, but has each structure converged again in HSE06. At each charge DFT relaxed starting structures about the site, and for a full shell that stayed there a learned potential proposed more. The lowest form at the site was taken, which needn't be the lowest in the cell. Where hops were searched, it then settled, step by step, into any lower minimum that it reaches with its electrons kept, either over less than 0.2 eV or, if that minimum is no hop away, by a way no higher than its lowest hop. Values are for the settled form unless they say otherwise. H was searched throughout one sphere, of radius 3.5 Å about an O, so its forms lie at different places. At +1 it's a hydroxyl. At −1 it was searched as H⁻ on metal, and separately as a hydroxyl beside two electrons that metals trap within 4.2 Å of the H, and a level takes the lower of those in each method unless it says otherwise. That second search mostly began by drawing two metals together as the O between them made way. It had no learned potential, hops or settling, so how fast its form arises is unknown, and charge 0 wasn't started from it. A hop moves an O or H by over 1.5 Å to another site, or changes what an H is bonded to. It keeps any trapped electrons at every minimum and saddle on its way, and in r²SCAN has a barrier back of at least 0.15 eV. Its barrier is r²SCAN's highest saddle over the start, with no zero-point energy or correction for images. Where it has several, those within 0.1 eV of that one were tested too, and some lower ones, as where its prefactor is large. Its rate adds the waiting time over any of them that lengthens the wait by a quarter or more in some method. An untested one may still be the slowest. A rate is along that one way, and counts no time in any minimum but the start. A hop's end may fall further. A single hop may be undone, so these aren't the activation energies of diffusion. A hop is a site's lowest of its sort in r²SCAN, even where the defect would sooner ionise. A site has no value where none of that sort was converged, and may have none where its search suggests a lower one, so those that have one needn't be typical. Nor has it one in a method in which the hop is shallow, with a filled level at its start or a counted saddle over the conduction edge or within 0.3 eV of it. Two sites of a cell that give the same values, as where they lead to one form, count once. The methods share their sites, so they can agree on a difference that is only the sites' scatter, and the margin is only about one standard error of a difference. Against the RPA at the same structures, 36 barriers of defects with H were on average 12% lower in r²SCAN, and 7 to 8% in HSE06 and DD-PBE0, while HISS's scattered by 12%. For 24 of bare vacancies, the root mean square difference was 5% in HSE06 and DD-PBE0, 10% in r²SCAN and 14% in HISS. Converged again in cells eight times as large, in r²SCAN at the lower cutoff, 61 barriers moved by 0.10 eV (root mean square; 12% of their mean), and most where the defect rearranges the film widely. Nine more had saddles whose filled level lay over r²SCAN's conduction edge or within 0.3 eV of it, and at least four of those ionised. Even with their electrons kept at the defect, the nine fell by 25% on average (17% in HSE06 at those structures), and two by over 75%. We found no measurement of single hops in a film, or of H⁻'s, so only H⁺'s long-range diffusion was tested. For H⁺ in crystalline In₂O₃, HSE06's diffusivity at 450 °C was 6 times the measured one, within our bar of 30 times, but its activation energy was 44% (0.21 eV) too high, which misses our bar of 25%. In amorphous InGaZnO₄, HSE06's diffusivity (a geometric mean of eight cells) was off from four measured ones by a factor of 12 (from the logarithms' root mean square), within the bar of 30, being about 12 times too low at 100 °C and 19 times too high at 400. Its activation energy was 54% (0.44 eV) over the slope through those four, which misses the bar of 25%, and the other methods' were 46 to 68% over. The search was widened after the first comparison, in which HSE06 had a factor of 14 and 61%. The four are from one study, by way of a later paper's figure, of films rich in H whose ratio we took to be 1:1:1, and don't lie on one line: deuterium's slope up to 200 °C is 0.89 eV, and H's from 300 °C is 1.29. In crystalline ZnO, where we set no bar as measured slopes disagree, HSE06's diffusivity at 300 °C was about 85 times two measured ones, which traps may lower. Models of films' anneals and transistors' drift that were built on like calculations have missed their tests against measurements."], "members": [{"member": "In:Ga:Zn = 3:1:0, cooled at 10 K/ps", "note": "Over 29 of 32 sites, with a standard error of about 0.04.", "r²SCAN": 0.52, "HSE06": 0.56, "DD-PBE0": 0.57, "HISS": 0.66, "HSE06, relaxed": 0.56}, {"member": "In:Ga:Zn = 3:1:1, cooled at 10 K/ps", "note": "Over 29 of 32 sites, with a standard error of about 0.04.", "r²SCAN": 0.61, "HSE06": 0.63, "DD-PBE0": 0.64, "HISS": 0.69, "HSE06, relaxed": 0.63}, {"member": "In:Ga:Zn = 3:1:2, cooled at 10 K/ps", "note": "Over 25 of 28 sites, with a standard error of about 0.05.", "r²SCAN": 0.66, "HSE06": 0.67, "DD-PBE0": 0.67, "HISS": 0.7, "HSE06, relaxed": 0.67}], "agreement": {"margin": 0.07, "all methods": {"on_each_member's_sign": {"agree": 3, "disagree": 0}, "on_each_pair's_order": {"agree": 0, "disagree": 0, "too_close_to_tell": 3}}, "HSE06 against r²SCAN": {"on_each_member's_sign": {"agree": 3, "disagree": 0}, "on_each_pair's_order": {"agree": 1, "disagree": 0, "too_close_to_tell": 2}, "mean_difference": 0.0233, "mean_absolute_difference_as_percent_of_the_mean_size": 3.9, "mean_absolute_difference_in_changes_between_members_as_percent_of_their_mean_size": 21.4}, "DD-PBE0 against r²SCAN": {"on_each_member's_sign": {"agree": 3, "disagree": 0}, "on_each_pair's_order": {"agree": 1, "disagree": 0, "too_close_to_tell": 2}, "mean_difference": 0.03, "mean_absolute_difference_as_percent_of_the_mean_size": 5.0, "mean_absolute_difference_in_changes_between_members_as_percent_of_their_mean_size": 28.6}, "HISS against r²SCAN": {"on_each_member's_sign": {"agree": 3, "disagree": 0}, "on_each_pair's_order": {"agree": 0, "disagree": 0, "too_close_to_tell": 3}, "mean_difference": 0.0867, "mean_absolute_difference_as_percent_of_the_mean_size": 14.5, "mean_absolute_difference_in_changes_between_members_as_percent_of_their_mean_size": 71.4}, "HSE06, relaxed against r²SCAN": {"on_each_member's_sign": {"agree": 3, "disagree": 0}, "on_each_pair's_order": {"agree": 1, "disagree": 0, "too_close_to_tell": 2}, "mean_difference": 0.0233, "mean_absolute_difference_as_percent_of_the_mean_size": 3.9, "mean_absolute_difference_in_changes_between_members_as_percent_of_their_mean_size": 21.4}}}, {"quantity": "the mean over sites of log10 of the rate per second of the lowest hop found at charge +1 (the proton moves to another O), at 400 °C", "methods_and_checks": ["Plane-wave PAW DFT, in periodic amorphous cells of about 72 metal atoms that a learned potential quenched and r²SCAN relaxed. r²SCAN found the structures, and the hybrids are single points there. DD-PBE0 has 1/ε∞ of exact exchange, and HISS is a double range-separated hybrid. \"HSE06, relaxed\" is no single point, but has each structure converged again in HSE06. At each charge DFT relaxed starting structures about the site, and for a full shell that stayed there a learned potential proposed more. The lowest form at the site was taken, which needn't be the lowest in the cell. Where hops were searched, it then settled, step by step, into any lower minimum that it reaches with its electrons kept, either over less than 0.2 eV or, if that minimum is no hop away, by a way no higher than its lowest hop. Values are for the settled form unless they say otherwise. H was searched throughout one sphere, of radius 3.5 Å about an O, so its forms lie at different places. At +1 it's a hydroxyl. At −1 it was searched as H⁻ on metal, and separately as a hydroxyl beside two electrons that metals trap within 4.2 Å of the H, and a level takes the lower of those in each method unless it says otherwise. That second search mostly began by drawing two metals together as the O between them made way. It had no learned potential, hops or settling, so how fast its form arises is unknown, and charge 0 wasn't started from it. A hop moves an O or H by over 1.5 Å to another site, or changes what an H is bonded to. It keeps any trapped electrons at every minimum and saddle on its way, and in r²SCAN has a barrier back of at least 0.15 eV. Its barrier is r²SCAN's highest saddle over the start, with no zero-point energy or correction for images. Where it has several, those within 0.1 eV of that one were tested too, and some lower ones, as where its prefactor is large. Its rate adds the waiting time over any of them that lengthens the wait by a quarter or more in some method. An untested one may still be the slowest. A rate is along that one way, and counts no time in any minimum but the start. A hop's end may fall further. A single hop may be undone, so these aren't the activation energies of diffusion. A hop is a site's lowest of its sort in r²SCAN, even where the defect would sooner ionise. A site has no value where none of that sort was converged, and may have none where its search suggests a lower one, so those that have one needn't be typical. Nor has it one in a method in which the hop is shallow, with a filled level at its start or a counted saddle over the conduction edge or within 0.3 eV of it. Rates are from harmonic transition-state theory with quantum modes and no thermal expansion, times Skodje and Truhlar's tunnelling factor for a parabolic barrier. A prefactor is one saddle's rate divided by exp(−barrier/kT), so it includes the zero-point energy, which the barrier leaves out. Every method's rate has r²SCAN's prefactor, in which any other mode within 15 cm⁻¹ of zero counts as 15. Two sites of a cell that give the same values, as where they lead to one form, count once. The methods share their sites, so they can agree on a difference that is only the sites' scatter, and the margin is only about one standard error of a difference. Against the RPA at the same structures, 36 barriers of defects with H were on average 12% lower in r²SCAN, and 7 to 8% in HSE06 and DD-PBE0, while HISS's scattered by 12%. For 24 of bare vacancies, the root mean square difference was 5% in HSE06 and DD-PBE0, 10% in r²SCAN and 14% in HISS. Converged again in cells eight times as large, in r²SCAN at the lower cutoff, 61 barriers moved by 0.10 eV (root mean square; 12% of their mean), and most where the defect rearranges the film widely. Nine more had saddles whose filled level lay over r²SCAN's conduction edge or within 0.3 eV of it, and at least four of those ionised. Even with their electrons kept at the defect, the nine fell by 25% on average (17% in HSE06 at those structures), and two by over 75%. We found no measurement of single hops in a film, or of H⁻'s, so only H⁺'s long-range diffusion was tested. For H⁺ in crystalline In₂O₃, HSE06's diffusivity at 450 °C was 6 times the measured one, within our bar of 30 times, but its activation energy was 44% (0.21 eV) too high, which misses our bar of 25%. In amorphous InGaZnO₄, HSE06's diffusivity (a geometric mean of eight cells) was off from four measured ones by a factor of 12 (from the logarithms' root mean square), within the bar of 30, being about 12 times too low at 100 °C and 19 times too high at 400. Its activation energy was 54% (0.44 eV) over the slope through those four, which misses the bar of 25%, and the other methods' were 46 to 68% over. The search was widened after the first comparison, in which HSE06 had a factor of 14 and 61%. The four are from one study, by way of a later paper's figure, of films rich in H whose ratio we took to be 1:1:1, and don't lie on one line: deuterium's slope up to 200 °C is 0.89 eV, and H's from 300 °C is 1.29. In crystalline ZnO, where we set no bar as measured slopes disagree, HSE06's diffusivity at 300 °C was about 85 times two measured ones, which traps may lower. Models of films' anneals and transistors' drift that were built on like calculations have missed their tests against measurements."], "members": [{"member": "In:Ga:Zn = 3:1:0, cooled at 10 K/ps", "note": "Over 29 of 32 sites, with a standard error of about 0.32. At 3 of the 32 sites the hop is too fast for the theory in some method, and the mean takes its formula's rate all the same, up to kT/h.", "r²SCAN": 9.9, "HSE06": 9.6, "DD-PBE0": 9.5, "HISS": 8.8, "HSE06, relaxed": 9.6}, {"member": "In:Ga:Zn = 3:1:1, cooled at 10 K/ps", "note": "Over 29 of 32 sites, with a standard error of about 0.36.", "r²SCAN": 9.0, "HSE06": 8.8, "DD-PBE0": 8.8, "HISS": 8.3, "HSE06, relaxed": 8.8}, {"member": "In:Ga:Zn = 3:1:2, cooled at 10 K/ps", "note": "Over 24 of 28 sites, with a standard error of about 0.37.", "r²SCAN": 8.6, "HSE06": 8.5, "DD-PBE0": 8.4, "HISS": 8.1, "HSE06, relaxed": 8.4}], "agreement": {"margin": 0.53, "all methods": {"on_each_member's_sign": {"agree": 3, "disagree": 0}, "on_each_pair's_order": {"agree": 1, "disagree": 0, "too_close_to_tell": 2}}, "HSE06 against r²SCAN": {"on_each_member's_sign": {"agree": 3, "disagree": 0}, "on_each_pair's_order": {"agree": 2, "disagree": 0, "too_close_to_tell": 1}, "mean_difference": -0.2, "mean_absolute_difference_as_percent_of_the_mean_size": 2.2, "mean_absolute_difference_in_changes_between_members_as_percent_of_their_mean_size": 15.4}, "DD-PBE0 against r²SCAN": {"on_each_member's_sign": {"agree": 3, "disagree": 0}, "on_each_pair's_order": {"agree": 2, "disagree": 0, "too_close_to_tell": 1}, "mean_difference": -0.267, "mean_absolute_difference_as_percent_of_the_mean_size": 2.9, "mean_absolute_difference_in_changes_between_members_as_percent_of_their_mean_size": 15.4}, "HISS against r²SCAN": {"on_each_member's_sign": {"agree": 3, "disagree": 0}, "on_each_pair's_order": {"agree": 1, "disagree": 0, "too_close_to_tell": 2}, "mean_difference": -0.767, "mean_absolute_difference_as_percent_of_the_mean_size": 8.4, "mean_absolute_difference_in_changes_between_members_as_percent_of_their_mean_size": 46.2}, "HSE06, relaxed against r²SCAN": {"on_each_member's_sign": {"agree": 3, "disagree": 0}, "on_each_pair's_order": {"agree": 2, "disagree": 0, "too_close_to_tell": 1}, "mean_difference": -0.233, "mean_absolute_difference_as_percent_of_the_mean_size": 2.5, "mean_absolute_difference_in_changes_between_members_as_percent_of_their_mean_size": 7.7}}}, {"quantity": "the mean over sites of the barrier of the lowest hop found at charge −1 (H moves among the metals), in eV", "methods_and_checks": ["Plane-wave PAW DFT, in periodic amorphous cells of about 72 metal atoms that a learned potential quenched and r²SCAN relaxed. r²SCAN found the structures, and the hybrids are single points there. DD-PBE0 has 1/ε∞ of exact exchange, and HISS is a double range-separated hybrid. \"HSE06, relaxed\" is no single point, but has each structure converged again in HSE06. At each charge DFT relaxed starting structures about the site, and for a full shell that stayed there a learned potential proposed more. The lowest form at the site was taken, which needn't be the lowest in the cell. Where hops were searched, it then settled, step by step, into any lower minimum that it reaches with its electrons kept, either over less than 0.2 eV or, if that minimum is no hop away, by a way no higher than its lowest hop. Values are for the settled form unless they say otherwise. H was searched throughout one sphere, of radius 3.5 Å about an O, so its forms lie at different places. At +1 it's a hydroxyl. At −1 it was searched as H⁻ on metal, and separately as a hydroxyl beside two electrons that metals trap within 4.2 Å of the H, and a level takes the lower of those in each method unless it says otherwise. That second search mostly began by drawing two metals together as the O between them made way. It had no learned potential, hops or settling, so how fast its form arises is unknown, and charge 0 wasn't started from it. A hop moves an O or H by over 1.5 Å to another site, or changes what an H is bonded to. It keeps any trapped electrons at every minimum and saddle on its way, and in r²SCAN has a barrier back of at least 0.15 eV. Its barrier is r²SCAN's highest saddle over the start, with no zero-point energy or correction for images. Where it has several, those within 0.1 eV of that one were tested too, and some lower ones, as where its prefactor is large. Its rate adds the waiting time over any of them that lengthens the wait by a quarter or more in some method. An untested one may still be the slowest. A rate is along that one way, and counts no time in any minimum but the start. A hop's end may fall further. A single hop may be undone, so these aren't the activation energies of diffusion. A hop is a site's lowest of its sort in r²SCAN, even where the defect would sooner ionise. A site has no value where none of that sort was converged, and may have none where its search suggests a lower one, so those that have one needn't be typical. Nor has it one in a method in which the hop is shallow, with a filled level at its start or a counted saddle over the conduction edge or within 0.3 eV of it. Two sites of a cell that give the same values, as where they lead to one form, count once. The methods share their sites, so they can agree on a difference that is only the sites' scatter, and the margin is only about one standard error of a difference. Against the RPA at the same structures, 36 barriers of defects with H were on average 12% lower in r²SCAN, and 7 to 8% in HSE06 and DD-PBE0, while HISS's scattered by 12%. For 24 of bare vacancies, the root mean square difference was 5% in HSE06 and DD-PBE0, 10% in r²SCAN and 14% in HISS. Converged again in cells eight times as large, in r²SCAN at the lower cutoff, 61 barriers moved by 0.10 eV (root mean square; 12% of their mean), and most where the defect rearranges the film widely. Nine more had saddles whose filled level lay over r²SCAN's conduction edge or within 0.3 eV of it, and at least four of those ionised. Even with their electrons kept at the defect, the nine fell by 25% on average (17% in HSE06 at those structures), and two by over 75%. We found no measurement of single hops in a film, or of H⁻'s, so only H⁺'s long-range diffusion was tested. For H⁺ in crystalline In₂O₃, HSE06's diffusivity at 450 °C was 6 times the measured one, within our bar of 30 times, but its activation energy was 44% (0.21 eV) too high, which misses our bar of 25%. In amorphous InGaZnO₄, HSE06's diffusivity (a geometric mean of eight cells) was off from four measured ones by a factor of 12 (from the logarithms' root mean square), within the bar of 30, being about 12 times too low at 100 °C and 19 times too high at 400. Its activation energy was 54% (0.44 eV) over the slope through those four, which misses the bar of 25%, and the other methods' were 46 to 68% over. The search was widened after the first comparison, in which HSE06 had a factor of 14 and 61%. The four are from one study, by way of a later paper's figure, of films rich in H whose ratio we took to be 1:1:1, and don't lie on one line: deuterium's slope up to 200 °C is 0.89 eV, and H's from 300 °C is 1.29. In crystalline ZnO, where we set no bar as measured slopes disagree, HSE06's diffusivity at 300 °C was about 85 times two measured ones, which traps may lower. Models of films' anneals and transistors' drift that were built on like calculations have missed their tests against measurements."], "members": [{"member": "In:Ga:Zn = 3:1:0, cooled at 10 K/ps", "note": "Over 26 of 32 sites, with a standard error of about 0.07. In r²SCAN the defect would probably ionise first at 12 of them.", "r²SCAN": 0.74, "HSE06": 0.76, "DD-PBE0": 0.77, "HISS": 0.84, "HSE06, relaxed": 0.77}, {"member": "In:Ga:Zn = 3:1:1, cooled at 10 K/ps", "note": "Over 26 of 32 sites, with a standard error of about 0.06. In r²SCAN the defect would probably ionise first at 8 of them.", "r²SCAN": 0.73, "HSE06": 0.76, "DD-PBE0": 0.76, "HISS": 0.84, "HSE06, relaxed": 0.76}, {"member": "In:Ga:Zn = 3:1:2, cooled at 10 K/ps", "note": "Over 22 of 28 sites, with a standard error of about 0.09. In r²SCAN the defect would probably ionise first at 9 of them.", "r²SCAN": 0.83, "HSE06": 0.84, "DD-PBE0": 0.84, "HISS": 0.91, "HSE06, relaxed": 0.83}], "agreement": {"margin": 0.13, "all methods": {"on_each_member's_sign": {"agree": 3, "disagree": 0}, "on_each_pair's_order": {"agree": 0, "disagree": 0, "too_close_to_tell": 3}}, "HSE06 against r²SCAN": {"on_each_member's_sign": {"agree": 3, "disagree": 0}, "on_each_pair's_order": {"agree": 0, "disagree": 0, "too_close_to_tell": 3}, "mean_difference": 0.02, "mean_absolute_difference_as_percent_of_the_mean_size": 2.6, "mean_absolute_difference_in_changes_between_members_as_percent_of_their_mean_size": null}, "DD-PBE0 against r²SCAN": {"on_each_member's_sign": {"agree": 3, "disagree": 0}, "on_each_pair's_order": {"agree": 0, "disagree": 0, "too_close_to_tell": 3}, "mean_difference": 0.0233, "mean_absolute_difference_as_percent_of_the_mean_size": 3.0, "mean_absolute_difference_in_changes_between_members_as_percent_of_their_mean_size": null}, "HISS against r²SCAN": {"on_each_member's_sign": {"agree": 3, "disagree": 0}, "on_each_pair's_order": {"agree": 0, "disagree": 0, "too_close_to_tell": 3}, "mean_difference": 0.0967, "mean_absolute_difference_as_percent_of_the_mean_size": 12.6, "mean_absolute_difference_in_changes_between_members_as_percent_of_their_mean_size": null}, "HSE06, relaxed against r²SCAN": {"on_each_member's_sign": {"agree": 3, "disagree": 0}, "on_each_pair's_order": {"agree": 0, "disagree": 0, "too_close_to_tell": 3}, "mean_difference": 0.02, "mean_absolute_difference_as_percent_of_the_mean_size": 2.6, "mean_absolute_difference_in_changes_between_members_as_percent_of_their_mean_size": null}}}, {"quantity": "the mean over sites of log10 of the rate per second of the lowest hop found at charge −1 (H moves among the metals), at 400 °C", "methods_and_checks": ["Plane-wave PAW DFT, in periodic amorphous cells of about 72 metal atoms that a learned potential quenched and r²SCAN relaxed. r²SCAN found the structures, and the hybrids are single points there. DD-PBE0 has 1/ε∞ of exact exchange, and HISS is a double range-separated hybrid. \"HSE06, relaxed\" is no single point, but has each structure converged again in HSE06. At each charge DFT relaxed starting structures about the site, and for a full shell that stayed there a learned potential proposed more. The lowest form at the site was taken, which needn't be the lowest in the cell. Where hops were searched, it then settled, step by step, into any lower minimum that it reaches with its electrons kept, either over less than 0.2 eV or, if that minimum is no hop away, by a way no higher than its lowest hop. Values are for the settled form unless they say otherwise. H was searched throughout one sphere, of radius 3.5 Å about an O, so its forms lie at different places. At +1 it's a hydroxyl. At −1 it was searched as H⁻ on metal, and separately as a hydroxyl beside two electrons that metals trap within 4.2 Å of the H, and a level takes the lower of those in each method unless it says otherwise. That second search mostly began by drawing two metals together as the O between them made way. It had no learned potential, hops or settling, so how fast its form arises is unknown, and charge 0 wasn't started from it. A hop moves an O or H by over 1.5 Å to another site, or changes what an H is bonded to. It keeps any trapped electrons at every minimum and saddle on its way, and in r²SCAN has a barrier back of at least 0.15 eV. Its barrier is r²SCAN's highest saddle over the start, with no zero-point energy or correction for images. Where it has several, those within 0.1 eV of that one were tested too, and some lower ones, as where its prefactor is large. Its rate adds the waiting time over any of them that lengthens the wait by a quarter or more in some method. An untested one may still be the slowest. A rate is along that one way, and counts no time in any minimum but the start. A hop's end may fall further. A single hop may be undone, so these aren't the activation energies of diffusion. A hop is a site's lowest of its sort in r²SCAN, even where the defect would sooner ionise. A site has no value where none of that sort was converged, and may have none where its search suggests a lower one, so those that have one needn't be typical. Nor has it one in a method in which the hop is shallow, with a filled level at its start or a counted saddle over the conduction edge or within 0.3 eV of it. Rates are from harmonic transition-state theory with quantum modes and no thermal expansion, times Skodje and Truhlar's tunnelling factor for a parabolic barrier. A prefactor is one saddle's rate divided by exp(−barrier/kT), so it includes the zero-point energy, which the barrier leaves out. Every method's rate has r²SCAN's prefactor, in which any other mode within 15 cm⁻¹ of zero counts as 15. Two sites of a cell that give the same values, as where they lead to one form, count once. The methods share their sites, so they can agree on a difference that is only the sites' scatter, and the margin is only about one standard error of a difference. Against the RPA at the same structures, 36 barriers of defects with H were on average 12% lower in r²SCAN, and 7 to 8% in HSE06 and DD-PBE0, while HISS's scattered by 12%. For 24 of bare vacancies, the root mean square difference was 5% in HSE06 and DD-PBE0, 10% in r²SCAN and 14% in HISS. Converged again in cells eight times as large, in r²SCAN at the lower cutoff, 61 barriers moved by 0.10 eV (root mean square; 12% of their mean), and most where the defect rearranges the film widely. Nine more had saddles whose filled level lay over r²SCAN's conduction edge or within 0.3 eV of it, and at least four of those ionised. Even with their electrons kept at the defect, the nine fell by 25% on average (17% in HSE06 at those structures), and two by over 75%. We found no measurement of single hops in a film, or of H⁻'s, so only H⁺'s long-range diffusion was tested. For H⁺ in crystalline In₂O₃, HSE06's diffusivity at 450 °C was 6 times the measured one, within our bar of 30 times, but its activation energy was 44% (0.21 eV) too high, which misses our bar of 25%. In amorphous InGaZnO₄, HSE06's diffusivity (a geometric mean of eight cells) was off from four measured ones by a factor of 12 (from the logarithms' root mean square), within the bar of 30, being about 12 times too low at 100 °C and 19 times too high at 400. Its activation energy was 54% (0.44 eV) over the slope through those four, which misses the bar of 25%, and the other methods' were 46 to 68% over. The search was widened after the first comparison, in which HSE06 had a factor of 14 and 61%. The four are from one study, by way of a later paper's figure, of films rich in H whose ratio we took to be 1:1:1, and don't lie on one line: deuterium's slope up to 200 °C is 0.89 eV, and H's from 300 °C is 1.29. In crystalline ZnO, where we set no bar as measured slopes disagree, HSE06's diffusivity at 300 °C was about 85 times two measured ones, which traps may lower. Models of films' anneals and transistors' drift that were built on like calculations have missed their tests against measurements."], "members": [{"member": "In:Ga:Zn = 3:1:0, cooled at 10 K/ps", "note": "Over 25 of 32 sites, with a standard error of about 0.48. In r²SCAN the defect would probably ionise first at 11 of them.", "r²SCAN": 7.5, "HSE06": 7.4, "DD-PBE0": 7.4, "HISS": 6.9, "HSE06, relaxed": 7.4}, {"member": "In:Ga:Zn = 3:1:1, cooled at 10 K/ps", "note": "Over 25 of 32 sites, with a standard error of about 0.45. In r²SCAN the defect would probably ionise first at 8 of them. At 1 of the 32 sites the hop is too fast for the theory in some method, and the mean takes its formula's rate all the same, up to kT/h.", "r²SCAN": 7.7, "HSE06": 7.5, "DD-PBE0": 7.4, "HISS": 6.8, "HSE06, relaxed": 7.4}, {"member": "In:Ga:Zn = 3:1:2, cooled at 10 K/ps", "note": "Over 22 of 28 sites, with a standard error of about 0.60. In r²SCAN the defect would probably ionise first at 9 of them.", "r²SCAN": 7.0, "HSE06": 6.9, "DD-PBE0": 6.9, "HISS": 6.4, "HSE06, relaxed": 7.0}], "agreement": {"margin": 0.85, "all methods": {"on_each_member's_sign": {"agree": 3, "disagree": 0}, "on_each_pair's_order": {"agree": 0, "disagree": 0, "too_close_to_tell": 3}}, "HSE06 against r²SCAN": {"on_each_member's_sign": {"agree": 3, "disagree": 0}, "on_each_pair's_order": {"agree": 0, "disagree": 0, "too_close_to_tell": 3}, "mean_difference": -0.133, "mean_absolute_difference_as_percent_of_the_mean_size": 1.8, "mean_absolute_difference_in_changes_between_members_as_percent_of_their_mean_size": null}, "DD-PBE0 against r²SCAN": {"on_each_member's_sign": {"agree": 3, "disagree": 0}, "on_each_pair's_order": {"agree": 0, "disagree": 0, "too_close_to_tell": 3}, "mean_difference": -0.167, "mean_absolute_difference_as_percent_of_the_mean_size": 2.3, "mean_absolute_difference_in_changes_between_members_as_percent_of_their_mean_size": null}, "HISS against r²SCAN": {"on_each_member's_sign": {"agree": 3, "disagree": 0}, "on_each_pair's_order": {"agree": 0, "disagree": 0, "too_close_to_tell": 3}, "mean_difference": -0.7, "mean_absolute_difference_as_percent_of_the_mean_size": 9.5, "mean_absolute_difference_in_changes_between_members_as_percent_of_their_mean_size": null}, "HSE06, relaxed against r²SCAN": {"on_each_member's_sign": {"agree": 3, "disagree": 0}, "on_each_pair's_order": {"agree": 0, "disagree": 0, "too_close_to_tell": 3}, "mean_difference": -0.133, "mean_absolute_difference_as_percent_of_the_mean_size": 1.8, "mean_absolute_difference_in_changes_between_members_as_percent_of_their_mean_size": null}}}, {"quantity": "the mean over sites of the barrier of the lowest hop found at charge −1 (from H on metal to a hydroxyl), in eV", "methods_and_checks": ["Plane-wave PAW DFT, in periodic amorphous cells of about 72 metal atoms that a learned potential quenched and r²SCAN relaxed. r²SCAN found the structures, and the hybrids are single points there. DD-PBE0 has 1/ε∞ of exact exchange, and HISS is a double range-separated hybrid. \"HSE06, relaxed\" is no single point, but has each structure converged again in HSE06. At each charge DFT relaxed starting structures about the site, and for a full shell that stayed there a learned potential proposed more. The lowest form at the site was taken, which needn't be the lowest in the cell. Where hops were searched, it then settled, step by step, into any lower minimum that it reaches with its electrons kept, either over less than 0.2 eV or, if that minimum is no hop away, by a way no higher than its lowest hop. Values are for the settled form unless they say otherwise. H was searched throughout one sphere, of radius 3.5 Å about an O, so its forms lie at different places. At +1 it's a hydroxyl. At −1 it was searched as H⁻ on metal, and separately as a hydroxyl beside two electrons that metals trap within 4.2 Å of the H, and a level takes the lower of those in each method unless it says otherwise. That second search mostly began by drawing two metals together as the O between them made way. It had no learned potential, hops or settling, so how fast its form arises is unknown, and charge 0 wasn't started from it. A hop moves an O or H by over 1.5 Å to another site, or changes what an H is bonded to. It keeps any trapped electrons at every minimum and saddle on its way, and in r²SCAN has a barrier back of at least 0.15 eV. Its barrier is r²SCAN's highest saddle over the start, with no zero-point energy or correction for images. Where it has several, those within 0.1 eV of that one were tested too, and some lower ones, as where its prefactor is large. Its rate adds the waiting time over any of them that lengthens the wait by a quarter or more in some method. An untested one may still be the slowest. A rate is along that one way, and counts no time in any minimum but the start. A hop's end may fall further. A single hop may be undone, so these aren't the activation energies of diffusion. A hop is a site's lowest of its sort in r²SCAN, even where the defect would sooner ionise. A site has no value where none of that sort was converged, and may have none where its search suggests a lower one, so those that have one needn't be typical. Nor has it one in a method in which the hop is shallow, with a filled level at its start or a counted saddle over the conduction edge or within 0.3 eV of it. Two sites of a cell that give the same values, as where they lead to one form, count once. The methods share their sites, so they can agree on a difference that is only the sites' scatter, and the margin is only about one standard error of a difference. Against the RPA at the same structures, 36 barriers of defects with H were on average 12% lower in r²SCAN, and 7 to 8% in HSE06 and DD-PBE0, while HISS's scattered by 12%. For 24 of bare vacancies, the root mean square difference was 5% in HSE06 and DD-PBE0, 10% in r²SCAN and 14% in HISS. Converged again in cells eight times as large, in r²SCAN at the lower cutoff, 61 barriers moved by 0.10 eV (root mean square; 12% of their mean), and most where the defect rearranges the film widely. Nine more had saddles whose filled level lay over r²SCAN's conduction edge or within 0.3 eV of it, and at least four of those ionised. Even with their electrons kept at the defect, the nine fell by 25% on average (17% in HSE06 at those structures), and two by over 75%. We found no measurement of single hops in a film, or of H⁻'s, so only H⁺'s long-range diffusion was tested. For H⁺ in crystalline In₂O₃, HSE06's diffusivity at 450 °C was 6 times the measured one, within our bar of 30 times, but its activation energy was 44% (0.21 eV) too high, which misses our bar of 25%. In amorphous InGaZnO₄, HSE06's diffusivity (a geometric mean of eight cells) was off from four measured ones by a factor of 12 (from the logarithms' root mean square), within the bar of 30, being about 12 times too low at 100 °C and 19 times too high at 400. Its activation energy was 54% (0.44 eV) over the slope through those four, which misses the bar of 25%, and the other methods' were 46 to 68% over. The search was widened after the first comparison, in which HSE06 had a factor of 14 and 61%. The four are from one study, by way of a later paper's figure, of films rich in H whose ratio we took to be 1:1:1, and don't lie on one line: deuterium's slope up to 200 °C is 0.89 eV, and H's from 300 °C is 1.29. In crystalline ZnO, where we set no bar as measured slopes disagree, HSE06's diffusivity at 300 °C was about 85 times two measured ones, which traps may lower. Models of films' anneals and transistors' drift that were built on like calculations have missed their tests against measurements."], "members": [{"member": "In:Ga:Zn = 3:1:1, cooled at 10 K/ps", "note": "Over 6 of 32 sites, with a standard error of about 0.12. In r²SCAN the hop is shallow at 4 of them, where a larger cell would probably lower its barrier.", "HSE06": 0.77, "DD-PBE0": 0.79, "HISS": 0.92, "HSE06, relaxed": 0.77}, {"member": "In:Ga:Zn = 3:1:2, cooled at 10 K/ps", "note": "Over 8 of 28 sites, with a standard error of about 0.16. In r²SCAN the defect would probably ionise first at 3 of them, and the hop is shallow at 6 of them, where a larger cell would probably lower its barrier.", "HSE06": 1.27, "DD-PBE0": 1.3, "HISS": 1.49, "HSE06, relaxed": 1.26}], "agreement": {"margin": 0.23, "all methods": {"on_each_member's_sign": {"agree": 2, "disagree": 0}, "on_each_pair's_order": {"agree": 1, "disagree": 0}}, "DD-PBE0 against HSE06": {"on_each_member's_sign": {"agree": 2, "disagree": 0}, "on_each_pair's_order": {"agree": 1, "disagree": 0}, "mean_difference": 0.025, "mean_absolute_difference_as_percent_of_the_mean_size": 2.5, "mean_absolute_difference_in_changes_between_members_as_percent_of_their_mean_size": 2.0}, "HISS against HSE06": {"on_each_member's_sign": {"agree": 2, "disagree": 0}, "on_each_pair's_order": {"agree": 1, "disagree": 0}, "mean_difference": 0.185, "mean_absolute_difference_as_percent_of_the_mean_size": 18.1, "mean_absolute_difference_in_changes_between_members_as_percent_of_their_mean_size": 14.0}, "HSE06, relaxed against HSE06": {"on_each_member's_sign": {"agree": 2, "disagree": 0}, "on_each_pair's_order": {"agree": 1, "disagree": 0}, "mean_difference": -0.005, "mean_absolute_difference_as_percent_of_the_mean_size": 0.5, "mean_absolute_difference_in_changes_between_members_as_percent_of_their_mean_size": 2.0}}}, {"quantity": "the mean over sites of log10 of the rate per second of the lowest hop found at charge −1 (from H on metal to a hydroxyl), at 400 °C", "methods_and_checks": ["Plane-wave PAW DFT, in periodic amorphous cells of about 72 metal atoms that a learned potential quenched and r²SCAN relaxed. r²SCAN found the structures, and the hybrids are single points there. DD-PBE0 has 1/ε∞ of exact exchange, and HISS is a double range-separated hybrid. \"HSE06, relaxed\" is no single point, but has each structure converged again in HSE06. At each charge DFT relaxed starting structures about the site, and for a full shell that stayed there a learned potential proposed more. The lowest form at the site was taken, which needn't be the lowest in the cell. Where hops were searched, it then settled, step by step, into any lower minimum that it reaches with its electrons kept, either over less than 0.2 eV or, if that minimum is no hop away, by a way no higher than its lowest hop. Values are for the settled form unless they say otherwise. H was searched throughout one sphere, of radius 3.5 Å about an O, so its forms lie at different places. At +1 it's a hydroxyl. At −1 it was searched as H⁻ on metal, and separately as a hydroxyl beside two electrons that metals trap within 4.2 Å of the H, and a level takes the lower of those in each method unless it says otherwise. That second search mostly began by drawing two metals together as the O between them made way. It had no learned potential, hops or settling, so how fast its form arises is unknown, and charge 0 wasn't started from it. A hop moves an O or H by over 1.5 Å to another site, or changes what an H is bonded to. It keeps any trapped electrons at every minimum and saddle on its way, and in r²SCAN has a barrier back of at least 0.15 eV. Its barrier is r²SCAN's highest saddle over the start, with no zero-point energy or correction for images. Where it has several, those within 0.1 eV of that one were tested too, and some lower ones, as where its prefactor is large. Its rate adds the waiting time over any of them that lengthens the wait by a quarter or more in some method. An untested one may still be the slowest. A rate is along that one way, and counts no time in any minimum but the start. A hop's end may fall further. A single hop may be undone, so these aren't the activation energies of diffusion. A hop is a site's lowest of its sort in r²SCAN, even where the defect would sooner ionise. A site has no value where none of that sort was converged, and may have none where its search suggests a lower one, so those that have one needn't be typical. Nor has it one in a method in which the hop is shallow, with a filled level at its start or a counted saddle over the conduction edge or within 0.3 eV of it. Rates are from harmonic transition-state theory with quantum modes and no thermal expansion, times Skodje and Truhlar's tunnelling factor for a parabolic barrier. A prefactor is one saddle's rate divided by exp(−barrier/kT), so it includes the zero-point energy, which the barrier leaves out. Every method's rate has r²SCAN's prefactor, in which any other mode within 15 cm⁻¹ of zero counts as 15. Two sites of a cell that give the same values, as where they lead to one form, count once. The methods share their sites, so they can agree on a difference that is only the sites' scatter, and the margin is only about one standard error of a difference. Against the RPA at the same structures, 36 barriers of defects with H were on average 12% lower in r²SCAN, and 7 to 8% in HSE06 and DD-PBE0, while HISS's scattered by 12%. For 24 of bare vacancies, the root mean square difference was 5% in HSE06 and DD-PBE0, 10% in r²SCAN and 14% in HISS. Converged again in cells eight times as large, in r²SCAN at the lower cutoff, 61 barriers moved by 0.10 eV (root mean square; 12% of their mean), and most where the defect rearranges the film widely. Nine more had saddles whose filled level lay over r²SCAN's conduction edge or within 0.3 eV of it, and at least four of those ionised. Even with their electrons kept at the defect, the nine fell by 25% on average (17% in HSE06 at those structures), and two by over 75%. We found no measurement of single hops in a film, or of H⁻'s, so only H⁺'s long-range diffusion was tested. For H⁺ in crystalline In₂O₃, HSE06's diffusivity at 450 °C was 6 times the measured one, within our bar of 30 times, but its activation energy was 44% (0.21 eV) too high, which misses our bar of 25%. In amorphous InGaZnO₄, HSE06's diffusivity (a geometric mean of eight cells) was off from four measured ones by a factor of 12 (from the logarithms' root mean square), within the bar of 30, being about 12 times too low at 100 °C and 19 times too high at 400. Its activation energy was 54% (0.44 eV) over the slope through those four, which misses the bar of 25%, and the other methods' were 46 to 68% over. The search was widened after the first comparison, in which HSE06 had a factor of 14 and 61%. The four are from one study, by way of a later paper's figure, of films rich in H whose ratio we took to be 1:1:1, and don't lie on one line: deuterium's slope up to 200 °C is 0.89 eV, and H's from 300 °C is 1.29. In crystalline ZnO, where we set no bar as measured slopes disagree, HSE06's diffusivity at 300 °C was about 85 times two measured ones, which traps may lower. Models of films' anneals and transistors' drift that were built on like calculations have missed their tests against measurements."], "members": [{"member": "In:Ga:Zn = 3:1:1, cooled at 10 K/ps", "note": "Over 6 of 32 sites, with a standard error of about 0.93. In r²SCAN the hop is shallow at 4 of them, where a larger cell would probably lower its barrier.", "HSE06": 8.1, "DD-PBE0": 8.0, "HISS": 7.0, "HSE06, relaxed": 8.1}, {"member": "In:Ga:Zn = 3:1:2, cooled at 10 K/ps", "note": "Over 8 of 28 sites, with a standard error of about 1.26. In r²SCAN the defect would probably ionise first at 3 of them, and the hop is shallow at 6 of them, where a larger cell would probably lower its barrier.", "HSE06": 4.4, "DD-PBE0": 4.2, "HISS": 2.8, "HSE06, relaxed": 4.5}], "agreement": {"margin": 1.77, "all methods": {"on_each_member's_sign": {"agree": 2, "disagree": 0}, "on_each_pair's_order": {"agree": 1, "disagree": 0}}, "DD-PBE0 against HSE06": {"on_each_member's_sign": {"agree": 2, "disagree": 0}, "on_each_pair's_order": {"agree": 1, "disagree": 0}, "mean_difference": -0.15, "mean_absolute_difference_as_percent_of_the_mean_size": 2.4, "mean_absolute_difference_in_changes_between_members_as_percent_of_their_mean_size": 2.7}, "HISS against HSE06": {"on_each_member's_sign": {"agree": 2, "disagree": 0}, "on_each_pair's_order": {"agree": 1, "disagree": 0}, "mean_difference": -1.35, "mean_absolute_difference_as_percent_of_the_mean_size": 21.6, "mean_absolute_difference_in_changes_between_members_as_percent_of_their_mean_size": 13.5}, "HSE06, relaxed against HSE06": {"on_each_member's_sign": {"agree": 2, "disagree": 0}, "on_each_pair's_order": {"agree": 1, "disagree": 0}, "mean_difference": 0.05, "mean_absolute_difference_as_percent_of_the_mean_size": 0.8, "mean_absolute_difference_in_changes_between_members_as_percent_of_their_mean_size": 2.7}}}]}